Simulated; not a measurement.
{"material": "Tc in Au at 500 K", "family": "solutes at the grain boundaries of liners, plugs and other chip metals", "design": {"metal": "Au", "solute": "Tc", "kelvin": 500}, "subject": "A solute's segregation to high-angle grain boundaries of a metal", "method": "The DFT code: r²SCAN with PAW at 420 eV and Gaussian smearing of 0.2 eV, extrapolated to none, with spin where the host is Co, and a starting spin on solutes that may keep one. One solute lies in a crystal of 96 to 128 atoms, or at one of three high-angle boundaries in a periodic bicrystal of 80 to 112. The learned potential PET-OMat (or PET-MAD, for Ti, and for O and F in Co, Mo and W) picks up to four sites at each, and DFT relaxes them. The boundaries' widths, the harmonic vibrations and the thermal expansion come from such a potential. White and Coghlan's isotherm combines the sites. Each energy is corrected, from DFT's stress, for the strain that the cell would release if the grain could swell or the boundary widen. The boundary's stiffness is the potential's.", "check_against_measurements": {"summary": "No usable free energy of one solute was found measured in any of these metals, so the checks are on others. On fourteen pairs in Cu, Ni, Al, Pt and Nb, the change between two solutes was 0.28 eV off, against 0.46 for predicting no change, and on ten in Fe it was 0.55 against 0.35, mostly since P and S were 1.1 and 0.7 eV too strong, with nearly every large change in the right direction. The measured values were about 0.6 of ours, so the error grows with the strength. Four pairs in hcp metals were checked, which is too few for a verdict. Ca and Y in Mg (−0.37 and −0.25 eV) were near the −0.32 and −0.27 that we derived from single boundaries' profiles (Mouhib 2024, whose own value from the peak is about −0.16, and Robson 2016). Co and Cr in Zr were too strong by 1.2 and 0.5 eV, against tracer diffusion's −0.07 and 0 (Corvalán Moya 2007), and the cause is unchecked. In an as-grown Ru film, which needn't be at equilibrium, one impurity that segregates in our calculation wasn't enriched at the boundaries (Wang and co-workers). Nothing checks the deepest site or the added volume, and the clean boundaries' energies, which the reports print, failed a check against hot metals, by threefold in W and Mo.", "properties": {"free energy of segregation to the boundaries": {"bar": "unchecked", "least_change_taken_as_resolved": "0.7 eV"}}, "failed": {"a clean boundary's energy": "an error in a change of 0.60 in the logarithm, against a bar of 0.30 and 0.50 for predicting no change"}}, "limits": "Three ordered boundaries stand for a polycrystal's. The sites fill independently, so solutes neither attract nor repel one another, beyond their own images 5 to 10 Å away. Whether the solute would dissolve or precipitate isn't tested. A site is set aside if the boundary rebuilds around it and stays so without the solute. In the small cell one grain can slide about 1 Å towards a solute. Such sites are kept, and their number is rough. A solute with no preference comes out near −0.05 eV, since the sites that are counted can make several monolayers. The boundaries in Ti, hcp Co and Au include twins or other boundaries of low energy, since some that are more general rebuild in the potential. r²SCAN in the DFT code gives hcp Co a fault of −75 mJ/m², against a measured 27 (Korner 1983), and magnetises Pd, which is held nonmagnetic here. The causes are unchecked. A solute with spin starts from one state in each cell, and no lower one is sought. In test cells of non-magnetic metals, of which only Cu's had a grain boundary, other starts lowered none by more than 0.13 eV, except Co in Au (0.7 eV). At the twist boundaries of Ti and hcp Co, the k-mesh lacks some of the cell's symmetry along its long axis, which the DFT code may warn of. The effect wasn't measured.", "values": [{"property": "volume that one dissolved atom adds", "value": -0.63, "unit": "Å³"}, {"property": "free energy of segregation to the boundaries", "value": -0.103, "unit": "eV"}, {"property": "segregation energy at the deepest site that was calculated", "value": -0.062, "unit": "eV"}], "free_energy_of_segregation_eV_by_kelvin": {"400": -0.086, "500": -0.103, "600": -0.123, "700": -0.144, "800": -0.166, "900": -0.189}, "report": "Au is fcc here, with a = 4.124 Å and a bulk modulus of 153 GPa.\nIn the grain, Tc (in place of one Au, 12 neighbours at 2.89 Å and the next at 4.14, +2.8 µB) changes the volume by -0.63 Å³, or -4% of one Au atom's. The learned potential PET-OMat relaxed that cell, and r²SCAN relaxed it further.\nThe energy to move one Tc from the grain to each site, without vibrations, so that a negative one attracts it. The learned potential PET-OMat picked and first relaxed these sites, and r²SCAN in the DFT code relaxed them further wherever its forces asked for that. A site's number names a place in that clean boundary, and is the same for every solute in this metal. Its count can take in other sites that are nearly alike.\n  Σ9(221) tilt, clean 0.28 J/m² at 0 K:\n    +0.02 eV, counted as 11.8 sites/nm² (in place of one Au, 0.0 Å from site 9, with like sites only 2.92 Å apart, 12 neighbours at 2.83–2.92 Å and the next at 4.08, +2.8 µB)\n    +0.03 eV, counted as 3.9 sites/nm² (in place of one Au, 0.0 Å from site 10, with like sites only 2.92 Å apart, 12 neighbours at 2.84–2.95 Å and the next at 4.09, +2.9 µB)\n    +0.10 eV, counted as 7.8 sites/nm² (in place of one Au, 0.1 Å from site 4, with like sites only 2.92 Å apart, 11 neighbours at 2.85–2.95 Å and the next at 3.63, +3.0 µB)\n  Σ11(113) tilt, clean 0.12 J/m² at 0 K:\n    -0.03 eV, counted as 14.2 sites/nm² (in place of one Au, 0.0 Å from site 2, with like sites only 2.92 Å apart, 12 neighbours at 2.85–2.96 Å and the next at 4.11, +2.8 µB)\n    -0.00 eV, counted as 7.1 sites/nm² (in place of one Au, 0.0 Å from site 4, with like sites only 2.86 Å apart, 12 neighbours at 2.86–2.95 Å and the next at 4.04, +2.8 µB)\n    +0.07 eV, counted as 7.1 sites/nm² (in place of one Au, 0.0 Å from site 3, with like sites only 2.92 Å apart, 12 neighbours at 2.90–2.99 Å and the next at 4.13, +3.1 µB)\n  Σ5(100) twist, clean 0.32 J/m² at 0 K:\n    -0.06 eV, counted as 18.8 sites/nm² (in place of one Au, 0.0 Å from site 4, with like sites only 2.85 Å apart, 12 neighbours at 2.84–3.04 Å and the next at 4.07, +2.8 µB)\n    +0.00 eV, counted as 4.7 sites/nm² (in place of one Au, 0.0 Å from site 5, 12 neighbours at 2.86–2.92 Å and the next at 4.11, +2.8 µB)\n    +0.10 eV, counted as 18.8 sites/nm² (in place of one Au, 0.0 Å from site 1, with like sites only 2.70 Å apart, 10 neighbours at 2.66–2.95 Å and the next at 3.67, +2.8 µB)\n    +0.70 eV, counted as 2.4 sites/nm² (interstitial, 11 neighbours at 2.65–3.01 Å and the next at 4.00, +2.5 µB)\nTo the three boundaries together, at 500 K and a quarter of a monolayer, the free energy of segregation is -0.10 eV. It would be -0.05 without the vibrations and thermal expansion, which are the learned potential's, on the structures that it relaxed.", "cells": [{"cell": "clean grain", "dft_version": "0.2.0", "k_mesh": [6, 6, 6], "energy_eV": -1421658.4147126144, "stress_GPa": [[-0.0061, 0.0, 0.0], [0.0, -0.0061, 0.0], [0.0, 0.0, -0.0061]], "total_site_moment_bohr_magnetons": 0.0, "start_made_by": "the ideal lattice", "start_angstrom": {"symbols": ["Au", "Au", "Au", "Au", "Au", "Au", "Au", "Au", "Au", "Au", "Au", "Au", "Au", "Au", "Au", "Au", "Au", "Au", "Au", "Au", "Au", "Au", "Au", "Au", "Au", "Au", "Au", "Au", "Au", "Au", "Au", "Au", "Au", "Au", "Au", "Au", "Au", "Au", "Au", "Au", "Au", "Au", "Au", "Au", "Au", "Au", "Au", "Au", "Au", "Au", "Au", "Au", "Au", "Au", "Au", "Au", "Au", "Au", "Au", "Au", "Au", "Au", "Au", "Au", "Au", "Au", "Au", "Au", "Au", "Au", "Au", "Au", "Au", "Au", "Au", "Au", "Au", "Au", "Au", "Au", "Au", "Au", "Au", "Au", "Au", "Au", "Au", "Au", "Au", "Au", "Au", "Au", "Au", "Au", "Au", "Au", "Au", "Au", "Au", "Au", "Au", "Au", "Au", "Au", "Au", "Au", "Au", "Au"], "cell": [[12.3729, 0.0, 0.0], [0.0, 12.3729, 0.0], [0.0, 0.0, 12.3729]], "positions": [[0.0, 0.0, 0.0], [0.0, 2.06215, 2.06215], [2.06215, 0.0, 2.06215], [2.06215, 2.06215, 0.0], [0.0, 0.0, 4.1243], [0.0, 2.06215, 6.18645], [2.06215, 0.0, 6.18645], [2.06215, 2.06215, 4.1243], [0.0, 0.0, 8.2486], [0.0, 2.06215, 10.31075], [2.06215, 0.0, 10.31075], [2.06215, 2.06215, 8.2486], [0.0, 4.1243, 0.0], [0.0, 6.18645, 2.06215], [2.06215, 4.1243, 2.06215], [2.06215, 6.18645, 0.0], [0.0, 4.1243, 4.1243], [0.0, 6.18645, 6.18645], [2.06215, 4.1243, 6.18645], [2.06215, 6.18645, 4.1243], [0.0, 4.1243, 8.2486], [0.0, 6.18645, 10.31075], [2.06215, 4.1243, 10.31075], [2.06215, 6.18645, 8.2486], [0.0, 8.2486, 0.0], [0.0, 10.31075, 2.06215], [2.06215, 8.2486, 2.06215], [2.06215, 10.31075, 0.0], [0.0, 8.2486, 4.1243], [0.0, 10.31075, 6.18645], [2.06215, 8.2486, 6.18645], [2.06215, 10.31075, 4.1243], [0.0, 8.2486, 8.2486], [0.0, 10.31075, 10.31075], [2.06215, 8.2486, 10.31075], [2.06215, 10.31075, 8.2486], [4.1243, 0.0, 0.0], [4.1243, 2.06215, 2.06215], [6.18645, 0.0, 2.06215], [6.18645, 2.06215, 0.0], [4.1243, 0.0, 4.1243], [4.1243, 2.06215, 6.18645], [6.18645, 0.0, 6.18645], [6.18645, 2.06215, 4.1243], [4.1243, 0.0, 8.2486], [4.1243, 2.06215, 10.31075], [6.18645, 0.0, 10.31075], [6.18645, 2.06215, 8.2486], [4.1243, 4.1243, 0.0], [4.1243, 6.18645, 2.06215], [6.18645, 4.1243, 2.06215], [6.18645, 6.18645, 0.0], [4.1243, 4.1243, 4.1243], [4.1243, 6.18645, 6.18645], [6.18645, 4.1243, 6.18645], [6.18645, 6.18645, 4.1243], [4.1243, 4.1243, 8.2486], [4.1243, 6.18645, 10.31075], [6.18645, 4.1243, 10.31075], [6.18645, 6.18645, 8.2486], [4.1243, 8.2486, 0.0], [4.1243, 10.31075, 2.06215], [6.18645, 8.2486, 2.06215], [6.18645, 10.31075, 0.0], [4.1243, 8.2486, 4.1243], [4.1243, 10.31075, 6.18645], [6.18645, 8.2486, 6.18645], [6.18645, 10.31075, 4.1243], [4.1243, 8.2486, 8.2486], [4.1243, 10.31075, 10.31075], [6.18645, 8.2486, 10.31075], [6.18645, 10.31075, 8.2486], [8.2486, 0.0, 0.0], [8.2486, 2.06215, 2.06215], [10.31075, 0.0, 2.06215], [10.31075, 2.06215, 0.0], [8.2486, 0.0, 4.1243], [8.2486, 2.06215, 6.18645], [10.31075, 0.0, 6.18645], [10.31075, 2.06215, 4.1243], [8.2486, 0.0, 8.2486], [8.2486, 2.06215, 10.31075], [10.31075, 0.0, 10.31075], [10.31075, 2.06215, 8.2486], [8.2486, 4.1243, 0.0], [8.2486, 6.18645, 2.06215], [10.31075, 4.1243, 2.06215], [10.31075, 6.18645, 0.0], [8.2486, 4.1243, 4.1243], [8.2486, 6.18645, 6.18645], [10.31075, 4.1243, 6.18645], [10.31075, 6.18645, 4.1243], [8.2486, 4.1243, 8.2486], [8.2486, 6.18645, 10.31075], [10.31075, 4.1243, 10.31075], [10.31075, 6.18645, 8.2486], [8.2486, 8.2486, 0.0], [8.2486, 10.31075, 2.06215], [10.31075, 8.2486, 2.06215], [10.31075, 10.31075, 0.0], [8.2486, 8.2486, 4.1243], [8.2486, 10.31075, 6.18645], [10.31075, 8.2486, 6.18645], [10.31075, 10.31075, 4.1243], [8.2486, 8.2486, 8.2486], [8.2486, 10.31075, 10.31075], [10.31075, 8.2486, 10.31075], [10.31075, 10.31075, 8.2486]]}, "relaxed_by_dft_angstrom": {"symbols": ["Au", "Au", "Au", "Au", "Au", "Au", "Au", "Au", "Au", "Au", "Au", "Au", "Au", "Au", "Au", "Au", "Au", "Au", "Au", "Au", "Au", "Au", "Au", "Au", "Au", "Au", "Au", "Au", "Au", "Au", "Au", "Au", "Au", "Au", "Au", "Au", "Au", "Au", "Au", "Au", "Au", "Au", "Au", "Au", "Au", "Au", "Au", "Au", "Au", "Au", "Au", "Au", "Au", "Au", "Au", "Au", "Au", "Au", "Au", "Au", "Au", "Au", "Au", "Au", "Au", "Au", "Au", "Au", "Au", "Au", "Au", "Au", "Au", "Au", "Au", "Au", "Au", "Au", "Au", "Au", "Au", "Au", "Au", "Au", "Au", "Au", "Au", "Au", "Au", "Au", "Au", "Au", "Au", "Au", "Au", "Au", "Au", "Au", "Au", "Au", "Au", "Au", "Au", "Au", "Au", "Au", "Au", "Au"], "cell": [[12.3729, 0.0, 0.0], [0.0, 12.3729, 0.0], [0.0, 0.0, 12.3729]], "positions": [[0.0, 0.0, 0.0], [0.0, 2.06215, 2.06215], [2.06215, 0.0, 2.06215], [2.06215, 2.06215, 0.0], [0.0, 0.0, 4.1243], [0.0, 2.06215, 6.18645], [2.06215, 0.0, 6.18645], [2.06215, 2.06215, 4.1243], [0.0, 0.0, 8.2486], [0.0, 2.06215, 10.31075], [2.06215, 0.0, 10.31075], [2.06215, 2.06215, 8.2486], [0.0, 4.1243, 0.0], [0.0, 6.18645, 2.06215], [2.06215, 4.1243, 2.06215], [2.06215, 6.18645, 0.0], [0.0, 4.1243, 4.1243], [0.0, 6.18645, 6.18645], [2.06215, 4.1243, 6.18645], [2.06215, 6.18645, 4.1243], [0.0, 4.1243, 8.2486], [0.0, 6.18645, 10.31075], [2.06215, 4.1243, 10.31075], [2.06215, 6.18645, 8.2486], [0.0, 8.2486, 0.0], [0.0, 10.31075, 2.06215], [2.06215, 8.2486, 2.06215], [2.06215, 10.31075, 0.0], [0.0, 8.2486, 4.1243], [0.0, 10.31075, 6.18645], [2.06215, 8.2486, 6.18645], [2.06215, 10.31075, 4.1243], [0.0, 8.2486, 8.2486], [0.0, 10.31075, 10.31075], [2.06215, 8.2486, 10.31075], [2.06215, 10.31075, 8.2486], [4.1243, 0.0, 0.0], [4.1243, 2.06215, 2.06215], [6.18645, 0.0, 2.06215], [6.18645, 2.06215, 0.0], [4.1243, 0.0, 4.1243], [4.1243, 2.06215, 6.18645], [6.18645, 0.0, 6.18645], [6.18645, 2.06215, 4.1243], [4.1243, 0.0, 8.2486], [4.1243, 2.06215, 10.31075], [6.18645, 0.0, 10.31075], [6.18645, 2.06215, 8.2486], [4.1243, 4.1243, 0.0], [4.1243, 6.18645, 2.06215], [6.18645, 4.1243, 2.06215], [6.18645, 6.18645, 0.0], [4.1243, 4.1243, 4.1243], [4.1243, 6.18645, 6.18645], [6.18645, 4.1243, 6.18645], [6.18645, 6.18645, 4.1243], [4.1243, 4.1243, 8.2486], [4.1243, 6.18645, 10.31075], [6.18645, 4.1243, 10.31075], [6.18645, 6.18645, 8.2486], [4.1243, 8.2486, 0.0], [4.1243, 10.31075, 2.06215], [6.18645, 8.2486, 2.06215], [6.18645, 10.31075, 0.0], [4.1243, 8.2486, 4.1243], [4.1243, 10.31075, 6.18645], [6.18645, 8.2486, 6.18645], [6.18645, 10.31075, 4.1243], [4.1243, 8.2486, 8.2486], [4.1243, 10.31075, 10.31075], [6.18645, 8.2486, 10.31075], [6.18645, 10.31075, 8.2486], [8.2486, 0.0, 0.0], [8.2486, 2.06215, 2.06215], [10.31075, 0.0, 2.06215], [10.31075, 2.06215, 0.0], [8.2486, 0.0, 4.1243], [8.2486, 2.06215, 6.18645], [10.31075, 0.0, 6.18645], [10.31075, 2.06215, 4.1243], [8.2486, 0.0, 8.2486], [8.2486, 2.06215, 10.31075], [10.31075, 0.0, 10.31075], [10.31075, 2.06215, 8.2486], [8.2486, 4.1243, 0.0], [8.2486, 6.18645, 2.06215], [10.31075, 4.1243, 2.06215], [10.31075, 6.18645, 0.0], [8.2486, 4.1243, 4.1243], [8.2486, 6.18645, 6.18645], [10.31075, 4.1243, 6.18645], [10.31075, 6.18645, 4.1243], [8.2486, 4.1243, 8.2486], [8.2486, 6.18645, 10.31075], [10.31075, 4.1243, 10.31075], [10.31075, 6.18645, 8.2486], [8.2486, 8.2486, 0.0], [8.2486, 10.31075, 2.06215], [10.31075, 8.2486, 2.06215], [10.31075, 10.31075, 0.0], [8.2486, 8.2486, 4.1243], [8.2486, 10.31075, 6.18645], [10.31075, 8.2486, 6.18645], [10.31075, 10.31075, 4.1243], [8.2486, 8.2486, 8.2486], [8.2486, 10.31075, 10.31075], [10.31075, 8.2486, 10.31075], [10.31075, 10.31075, 8.2486]]}}, {"cell": "grain with one Tc", "site": "in place of one Au, 12 neighbours at 2.89 Å and the next at 4.14, +2.8 µB", "energy_from_the_grain_eV": 0.0, "dft_version": "0.2.0", "k_mesh": [6, 6, 6], "energy_eV": -1413903.180481152, "stress_GPa": [[0.0447, -0.0, -0.0], [-0.0, 0.0447, -0.0], [-0.0, -0.0, 0.0447]], "total_site_moment_bohr_magnetons": 3.12, "start_made_by": "relaxation in the learned potential PET-OMat", "start_angstrom": {"symbols": ["Tc", "Au", "Au", "Au", "Au", "Au", "Au", "Au", "Au", "Au", "Au", "Au", "Au", "Au", "Au", "Au", "Au", "Au", "Au", "Au", "Au", "Au", "Au", "Au", "Au", "Au", "Au", "Au", "Au", "Au", "Au", "Au", "Au", "Au", "Au", "Au", "Au", "Au", "Au", "Au", "Au", "Au", "Au", "Au", "Au", "Au", "Au", "Au", "Au", "Au", "Au", "Au", "Au", "Au", "Au", "Au", "Au", "Au", "Au", "Au", "Au", "Au", "Au", "Au", "Au", "Au", "Au", "Au", "Au", "Au", "Au", "Au", "Au", "Au", "Au", "Au", "Au", "Au", "Au", "Au", "Au", "Au", "Au", "Au", "Au", "Au", "Au", "Au", "Au", "Au", "Au", "Au", "Au", "Au", "Au", "Au", "Au", "Au", "Au", "Au", "Au", "Au", "Au", "Au", "Au", "Au", "Au", "Au"], "cell": [[12.3729, 0.0, 0.0], [0.0, 12.3729, 0.0], [0.0, 0.0, 12.3729]], "positions": [[0.001142, 0.002503, 0.005775], [0.001142, 2.038659, 2.041931], [2.037298, 0.002503, 2.041931], [2.037298, 2.038659, 0.005775], [0.001142, 0.002503, 4.160633], [0.001142, 2.075566, 6.192225], [2.074204, 0.002503, 6.192225], [2.059417, 2.060779, 4.124721], [0.001142, 0.002503, 8.223817], [0.001142, 2.038659, 10.342519], [2.037298, 0.002503, 10.342519], [2.059417, 2.060779, 8.259729], [0.001142, 4.157362, 0.005775], [0.001142, 6.188953, 2.078838], [2.059417, 4.121449, 2.064051], [2.074204, 6.188953, 0.005775], [0.001142, 4.117784, 4.121056], [0.001142, 6.188953, 6.192225], [2.063527, 4.127364, 6.192225], [2.063527, 6.188953, 4.130636], [0.001142, 4.117784, 8.263394], [0.001142, 6.188953, 10.305612], [2.059417, 4.121449, 10.320399], [2.063527, 6.188953, 8.253814], [0.001142, 8.220545, 0.005775], [0.001142, 10.339247, 2.041931], [2.059417, 8.256457, 2.064051], [2.037298, 10.339247, 0.005775], [0.001142, 8.260123, 4.121056], [0.001142, 10.30234, 6.192225], [2.063527, 8.250542, 6.192225], [2.059417, 10.317128, 4.124721], [0.001142, 8.260123, 8.263394], [0.001142, 10.339247, 10.342519], [2.059417, 8.256457, 10.320399], [2.059417, 10.317128, 8.259729], [4.156, 0.002503, 0.005775], [4.120087, 2.060779, 2.064051], [6.187592, 0.002503, 2.078838], [6.187592, 2.075566, 0.005775], [4.116422, 0.002503, 4.121056], [4.126003, 2.064889, 6.192225], [6.187592, 0.002503, 6.192225], [6.187592, 2.064889, 4.130636], [4.116422, 0.002503, 8.263394], [4.120087, 2.060779, 10.320399], [6.187592, 0.002503, 10.305612], [6.187592, 2.064889, 8.253814], [4.116422, 4.117784, 0.005775], [4.126003, 6.188953, 2.06816], [6.187592, 4.127364, 2.06816], [6.187592, 6.188953, 0.005775], [4.122629, 4.123991, 4.127263], [4.125689, 6.188953, 6.192225], [6.187592, 4.127051, 6.192225], [6.187592, 6.188953, 4.130323], [4.122629, 4.123991, 8.257187], [4.126003, 6.188953, 10.316289], [6.187592, 4.127364, 10.316289], [6.187592, 6.188953, 8.254127], [4.116422, 8.260123, 0.005775], [4.120087, 10.317128, 2.064051], [6.187592, 8.250542, 2.06816], [6.187592, 10.30234, 0.005775], [4.122629, 8.253915, 4.127263], [4.126003, 10.313018, 6.192225], [6.187592, 8.250856, 6.192225], [6.187592, 10.313018, 4.130636], [4.122629, 8.253915, 8.257187], [4.120087, 10.317128, 10.320399], [6.187592, 8.250542, 10.316289], [6.187592, 10.313018, 8.253814], [8.219183, 0.002503, 0.005775], [8.255096, 2.060779, 2.064051], [10.337885, 0.002503, 2.041931], [10.337885, 2.038659, 0.005775], [8.258761, 0.002503, 4.121056], [8.24918, 2.064889, 6.192225], [10.300979, 0.002503, 6.192225], [10.315766, 2.060779, 4.124721], [8.258761, 0.002503, 8.263394], [8.255096, 2.060779, 10.320399], [10.337885, 0.002503, 10.342519], [10.315766, 2.060779, 8.259729], [8.258761, 4.117784, 0.005775], [8.24918, 6.188953, 2.06816], [10.315766, 4.121449, 2.064051], [10.300979, 6.188953, 0.005775], [8.252554, 4.123991, 4.127263], [8.249494, 6.188953, 6.192225], [10.311656, 4.127364, 6.192225], [10.311656, 6.188953, 4.130636], [8.252554, 4.123991, 8.257187], [8.24918, 6.188953, 10.316289], [10.315766, 4.121449, 10.320399], [10.311656, 6.188953, 8.253814], [8.258761, 8.260123, 0.005775], [8.255096, 10.317128, 2.064051], [10.315766, 8.256457, 2.064051], [10.337885, 10.339247, 0.005775], [8.252554, 8.253915, 4.127263], [8.24918, 10.313018, 6.192225], [10.311656, 8.250542, 6.192225], [10.315766, 10.317128, 4.124721], [8.252554, 8.253915, 8.257187], [8.255096, 10.317128, 10.320399], [10.315766, 8.256457, 10.320399], [10.315766, 10.317128, 8.259729]]}, "relaxed_by_dft_angstrom": {"symbols": ["Tc", "Au", "Au", "Au", "Au", "Au", "Au", "Au", "Au", "Au", "Au", "Au", "Au", "Au", "Au", "Au", "Au", "Au", "Au", "Au", "Au", "Au", "Au", "Au", "Au", "Au", "Au", "Au", "Au", "Au", "Au", "Au", "Au", "Au", "Au", "Au", "Au", "Au", "Au", "Au", "Au", "Au", "Au", "Au", "Au", "Au", "Au", "Au", "Au", "Au", "Au", "Au", "Au", "Au", "Au", "Au", "Au", "Au", "Au", "Au", "Au", "Au", "Au", "Au", "Au", "Au", "Au", "Au", "Au", "Au", "Au", "Au", "Au", "Au", "Au", "Au", "Au", "Au", "Au", "Au", "Au", "Au", "Au", "Au", "Au", "Au", "Au", "Au", "Au", "Au", "Au", "Au", "Au", "Au", "Au", "Au", "Au", "Au", "Au", "Au", "Au", "Au", "Au", "Au", "Au", "Au", "Au", "Au"], "cell": [[12.3729, 0.0, 0.0], [0.0, 12.3729, 0.0], [0.0, 0.0, 12.3729]], "positions": [[0.001142, 0.002503, 0.005775], [0.001142, 2.047553, 2.050825], [2.046192, 0.002503, 2.050825], [2.046192, 2.047553, 0.005775], [0.001142, 0.002503, 4.145703], [0.001142, 2.068835, 6.192225], [2.067474, 0.002503, 6.192225], [2.062518, 2.063879, 4.1281], [0.001142, 0.002503, 8.238747], [0.001142, 2.047553, 10.333625], [2.046192, 0.002503, 10.333625], [2.062518, 2.063879, 8.25635], [0.001142, 4.142431, 0.005775], [0.001142, 6.188953, 2.072107], [2.062518, 4.124829, 2.067151], [2.067474, 6.188953, 0.005775], [0.001142, 4.121614, 4.124886], [0.001142, 6.188953, 6.192225], [2.062318, 4.127297, 6.192225], [2.062318, 6.188953, 4.130569], [0.001142, 4.121614, 8.259564], [0.001142, 6.188953, 10.312343], [2.062518, 4.124829, 10.317299], [2.062318, 6.188953, 8.253881], [0.001142, 8.235475, 0.005775], [0.001142, 10.330353, 2.050825], [2.062518, 8.253078, 2.067151], [2.046192, 10.330353, 0.005775], [0.001142, 8.256293, 4.124886], [0.001142, 10.309071, 6.192225], [2.062318, 8.250609, 6.192225], [2.062518, 10.314027, 4.1281], [0.001142, 8.256293, 8.259564], [0.001142, 10.330353, 10.333625], [2.062518, 8.253078, 10.317299], [2.062518, 10.314027, 8.25635], [4.14107, 0.002503, 0.005775], [4.123467, 2.063879, 2.067151], [6.187592, 0.002503, 2.072107], [6.187592, 2.068835, 0.005775], [4.120252, 0.002503, 4.124886], [4.125936, 2.06368, 6.192225], [6.187592, 0.002503, 6.192225], [6.187592, 2.06368, 4.130569], [4.120252, 0.002503, 8.259564], [4.123467, 2.063879, 10.317299], [6.187592, 0.002503, 10.312343], [6.187592, 2.06368, 8.253881], [4.120252, 4.121614, 0.005775], [4.125936, 6.188953, 2.066952], [6.187592, 4.127297, 2.066952], [6.187592, 6.188953, 0.005775], [4.12558, 4.126941, 4.130213], [4.124846, 6.188953, 6.192225], [6.187592, 4.126208, 6.192225], [6.187592, 6.188953, 4.12948], [4.12558, 4.126941, 8.254237], [4.125936, 6.188953, 10.317498], [6.187592, 4.127297, 10.317498], [6.187592, 6.188953, 8.25497], [4.120252, 8.256293, 0.005775], [4.123467, 10.314027, 2.067151], [6.187592, 8.250609, 2.066952], [6.187592, 10.309071, 0.005775], [4.12558, 8.250965, 4.130213], [4.125936, 10.314227, 6.192225], [6.187592, 8.251698, 6.192225], [6.187592, 10.314227, 4.130569], [4.12558, 8.250965, 8.254237], [4.123467, 10.314027, 10.317299], [6.187592, 8.250609, 10.317498], [6.187592, 10.314227, 8.253881], [8.234114, 0.002503, 0.005775], [8.251716, 2.063879, 2.067151], [10.328991, 0.002503, 2.050825], [10.328991, 2.047553, 0.005775], [8.254931, 0.002503, 4.124886], [8.249248, 2.06368, 6.192225], [10.30771, 0.002503, 6.192225], [10.312666, 2.063879, 4.1281], [8.254931, 0.002503, 8.259564], [8.251716, 2.063879, 10.317299], [10.328991, 0.002503, 10.333625], [10.312666, 2.063879, 8.25635], [8.254931, 4.121614, 0.005775], [8.249248, 6.188953, 2.066952], [10.312666, 4.124829, 2.067151], [10.30771, 6.188953, 0.005775], [8.249603, 4.126941, 4.130213], [8.250337, 6.188953, 6.192225], [10.312865, 4.127297, 6.192225], [10.312865, 6.188953, 4.130569], [8.249603, 4.126941, 8.254237], [8.249248, 6.188953, 10.317498], [10.312666, 4.124829, 10.317299], [10.312865, 6.188953, 8.253881], [8.254931, 8.256293, 0.005775], [8.251716, 10.314027, 2.067151], [10.312666, 8.253078, 2.067151], [10.328991, 10.330353, 0.005775], [8.249603, 8.250965, 4.130213], [8.249248, 10.314227, 6.192225], [10.312865, 8.250609, 6.192225], [10.312666, 10.314027, 4.1281], [8.249603, 8.250965, 8.254237], [8.251716, 10.314027, 10.317299], [10.312666, 8.253078, 10.317299], [10.312666, 10.314027, 8.25635]]}}, {"cell": "clean Σ9(221) tilt boundary", "k_mesh": [4, 4, 2], "energy_eV": -1263693.6479817806, "stress_GPa": [[1.8215, -0.0, -0.0], [-0.0, 0.8446, -0.0224], [-0.0, -0.0224, 0.1522]], "total_site_moment_bohr_magnetons": 0.0, "start_made_by": "relaxation in the learned potential PET-OMat", "start_angstrom": {"symbols": ["Au", "Au", "Au", "Au", "Au", "Au", "Au", "Au", "Au", "Au", "Au", "Au", "Au", "Au", "Au", "Au", "Au", "Au", "Au", "Au", "Au", "Au", "Au", "Au", "Au", "Au", "Au", "Au", "Au", "Au", "Au", "Au", "Au", "Au", "Au", "Au", "Au", "Au", "Au", "Au", "Au", "Au", "Au", "Au", "Au", "Au", "Au", "Au", "Au", "Au", "Au", "Au", "Au", "Au", "Au", "Au", "Au", "Au", "Au", "Au", "Au", "Au", "Au", "Au", "Au", "Au", "Au", "Au", "Au", "Au", "Au", "Au", "Au", "Au", "Au", "Au", "Au", "Au", "Au", "Au", "Au", "Au", "Au", "Au", "Au", "Au", "Au", "Au", "Au", "Au", "Au", "Au", "Au", "Au", "Au", "Au"], "cell": [[8.748961, -0.0, -0.0], [-0.0, 8.748961, -0.0], [-0.0, 0.874896, 22.723757]], "positions": [[0.733412, 8.960013, 17.651786], [2.191572, 2.654693, 18.190773], [0.733412, 5.008933, 18.8799], [2.191572, 7.443583, 19.701152], [0.733412, 1.157521, 20.371398], [2.191572, 3.588873, 20.951993], [0.733412, 5.997183, 21.730097], [2.191572, 8.419217, 22.417087], [0.733412, 1.274692, 0.333305], [2.191572, 3.696726, 1.020296], [0.733412, 6.105035, 1.798399], [2.191572, 8.536388, 2.378995], [0.733412, 2.250326, 3.049241], [2.191572, 4.684976, 3.870492], [0.733412, 7.039216, 4.559619], [2.191572, 0.733896, 5.098607], [2.191572, 6.579051, 16.989356], [0.733412, 2.227644, 15.759791], [2.191572, 4.598527, 15.063931], [0.733412, 7.06246, 14.569688], [2.191572, 0.665099, 13.858661], [0.733412, 3.07793, 13.030464], [2.191572, 5.591557, 12.386317], [0.733412, 8.031318, 11.790418], [2.191572, 1.662591, 10.959975], [0.733412, 4.102352, 10.364076], [2.191572, 6.615979, 9.719929], [0.733412, 9.02881, 8.891731], [2.191572, 2.631449, 8.180705], [0.733412, 5.095382, 7.686462], [2.191572, 7.466265, 6.990602], [0.733412, 3.114858, 5.761037], [3.649732, 8.960013, 17.651786], [5.107893, 2.654693, 18.190773], [3.649732, 5.008933, 18.8799], [5.107893, 7.443583, 19.701152], [3.649732, 1.157521, 20.371398], [5.107893, 3.588873, 20.951993], [3.649732, 5.997183, 21.730097], [5.107893, 8.419217, 22.417087], [3.649732, 1.274692, 0.333305], [5.107893, 3.696726, 1.020296], [3.649732, 6.105035, 1.798399], [5.107893, 8.536388, 2.378995], [3.649732, 2.250326, 3.049241], [5.107893, 4.684976, 3.870492], [3.649732, 7.039216, 4.559619], [5.107893, 0.733896, 5.098607], [5.107893, 6.579051, 16.989356], [3.649732, 2.227644, 15.759791], [5.107893, 4.598527, 15.063931], [3.649732, 7.06246, 14.569688], [5.107893, 0.665099, 13.858661], [3.649732, 3.07793, 13.030464], [5.107893, 5.591557, 12.386317], [3.649732, 8.031318, 11.790418], [5.107893, 1.662591, 10.959975], [3.649732, 4.102352, 10.364076], [5.107893, 6.615979, 9.719929], [3.649732, 9.02881, 8.891731], [5.107893, 2.631449, 8.180705], [3.649732, 5.095382, 7.686462], [5.107893, 7.466265, 6.990602], [3.649732, 3.114858, 5.761037], [6.566053, 8.960013, 17.651786], [8.024213, 2.654693, 18.190773], [6.566053, 5.008933, 18.8799], [8.024213, 7.443583, 19.701152], [6.566053, 1.157521, 20.371398], [8.024213, 3.588873, 20.951993], [6.566053, 5.997183, 21.730097], [8.024213, 8.419217, 22.417087], [6.566053, 1.274692, 0.333305], [8.024213, 3.696726, 1.020296], [6.566053, 6.105035, 1.798399], [8.024213, 8.536388, 2.378995], [6.566053, 2.250326, 3.049241], [8.024213, 4.684976, 3.870492], [6.566053, 7.039216, 4.559619], [8.024213, 0.733896, 5.098607], [8.024213, 6.579051, 16.989356], [6.566053, 2.227644, 15.759791], [8.024213, 4.598527, 15.063931], [6.566053, 7.06246, 14.569688], [8.024213, 0.665099, 13.858661], [6.566053, 3.07793, 13.030464], [8.024213, 5.591557, 12.386317], [6.566053, 8.031318, 11.790418], [8.024213, 1.662591, 10.959975], [6.566053, 4.102352, 10.364076], [8.024213, 6.615979, 9.719929], [6.566053, 9.02881, 8.891731], [8.024213, 2.631449, 8.180705], [6.566053, 5.095382, 7.686462], [8.024213, 7.466265, 6.990602], [6.566053, 3.114858, 5.761037]]}, "relaxed_by_dft_angstrom": {"symbols": ["Au", "Au", "Au", "Au", "Au", "Au", "Au", "Au", "Au", "Au", "Au", "Au", "Au", "Au", "Au", "Au", "Au", "Au", "Au", "Au", "Au", "Au", "Au", "Au", "Au", "Au", "Au", "Au", "Au", "Au", "Au", "Au", "Au", "Au", "Au", "Au", "Au", "Au", "Au", "Au", "Au", "Au", "Au", "Au", "Au", "Au", "Au", "Au", "Au", "Au", "Au", "Au", "Au", "Au", "Au", "Au", "Au", "Au", "Au", "Au", "Au", "Au", "Au", "Au", "Au", "Au", "Au", "Au", "Au", "Au", "Au", "Au", "Au", "Au", "Au", "Au", "Au", "Au", "Au", "Au", "Au", "Au", "Au", "Au", "Au", "Au", "Au", "Au", "Au", "Au", "Au", "Au", "Au", "Au", "Au", "Au"], "cell": [[8.748961, 0.0, 0.0], [0.0, 8.748961, 0.0], [0.0, 0.874896, 22.723757]], "positions": [[0.733412, 8.955521, 17.629233], [2.191572, 2.656861, 18.177018], [0.733412, 5.007063, 18.882518], [2.191572, 7.455437, 19.694462], [0.733412, 1.166417, 20.348328], [2.191572, 3.591299, 20.96301], [0.733412, 6.002419, 21.722182], [2.191572, 8.431066, 22.413244], [0.733412, 1.262843, 0.337149], [2.191572, 3.69149, 1.02821], [0.733412, 6.10261, 1.787383], [2.191572, 8.527492, 2.402065], [0.733412, 2.238472, 3.055931], [2.191572, 4.686846, 3.867875], [0.733412, 7.037048, 4.573375], [2.191572, 0.738388, 5.12116], [2.191572, 6.568374, 16.993431], [0.733412, 2.22723, 15.748321], [2.191572, 4.59751, 15.075037], [0.733412, 7.068918, 14.577137], [2.191572, 0.666951, 13.856788], [0.733412, 3.088457, 13.025806], [2.191572, 5.590352, 12.39871], [0.733412, 8.030089, 11.785881], [2.191572, 1.66382, 10.964511], [0.733412, 4.103557, 10.351683], [2.191572, 6.605452, 9.724587], [0.733412, 9.026958, 8.893605], [2.191572, 2.624991, 8.173255], [0.733412, 5.096399, 7.675355], [2.191572, 7.466679, 7.002071], [0.733412, 3.125535, 5.756962], [3.649732, 8.955521, 17.629233], [5.107893, 2.656861, 18.177018], [3.649732, 5.007063, 18.882518], [5.107893, 7.455437, 19.694462], [3.649732, 1.166417, 20.348328], [5.107893, 3.591299, 20.96301], [3.649732, 6.002419, 21.722182], [5.107893, 8.431066, 22.413244], [3.649732, 1.262843, 0.337149], [5.107893, 3.69149, 1.02821], [3.649732, 6.10261, 1.787383], [5.107893, 8.527492, 2.402065], [3.649732, 2.238472, 3.055931], [5.107893, 4.686846, 3.867875], [3.649732, 7.037048, 4.573375], [5.107893, 0.738388, 5.12116], [5.107893, 6.568374, 16.993431], [3.649732, 2.22723, 15.748321], [5.107893, 4.59751, 15.075037], [3.649732, 7.068918, 14.577137], [5.107893, 0.666951, 13.856788], [3.649732, 3.088457, 13.025806], [5.107893, 5.590352, 12.39871], [3.649732, 8.030089, 11.785881], [5.107893, 1.66382, 10.964511], [3.649732, 4.103557, 10.351683], [5.107893, 6.605452, 9.724587], [3.649732, 9.026958, 8.893605], [5.107893, 2.624991, 8.173255], [3.649732, 5.096399, 7.675355], [5.107893, 7.466679, 7.002071], [3.649732, 3.125535, 5.756962], [6.566053, 8.955521, 17.629233], [8.024213, 2.656861, 18.177018], [6.566053, 5.007063, 18.882518], [8.024213, 7.455437, 19.694462], [6.566053, 1.166417, 20.348328], [8.024213, 3.591299, 20.96301], [6.566053, 6.002419, 21.722182], [8.024213, 8.431066, 22.413244], [6.566053, 1.262843, 0.337149], [8.024213, 3.69149, 1.02821], [6.566053, 6.10261, 1.787383], [8.024213, 8.527492, 2.402065], [6.566053, 2.238472, 3.055931], [8.024213, 4.686846, 3.867875], [6.566053, 7.037048, 4.573375], [8.024213, 0.738388, 5.12116], [8.024213, 6.568374, 16.993431], [6.566053, 2.22723, 15.748321], [8.024213, 4.59751, 15.075037], [6.566053, 7.068918, 14.577137], [8.024213, 0.666951, 13.856788], [6.566053, 3.088457, 13.025806], [8.024213, 5.590352, 12.39871], [6.566053, 8.030089, 11.785881], [8.024213, 1.66382, 10.964511], [6.566053, 4.103557, 10.351683], [8.024213, 6.605452, 9.724587], [6.566053, 9.026958, 8.893605], [8.024213, 2.624991, 8.173255], [6.566053, 5.096399, 7.675355], [8.024213, 7.466679, 7.002071], [6.566053, 3.125535, 5.756962]]}}, {"cell": "Σ9(221) tilt boundary with one Tc", "site": "in place of one Au, 0.0 Å from site 9, with like sites only 2.92 Å apart, 12 neighbours at 2.83–2.92 Å and the next at 4.08, +2.8 µB", "energy_from_the_grain_eV": 0.021, "dft_version": "0.2.0", "k_mesh": [4, 4, 2], "energy_eV": -1255938.3929484186, "stress_GPa": [[1.8366, -0.0, -0.0], [-0.0, 0.896, -0.0482], [-0.0, -0.0482, 0.1846]], "total_site_moment_bohr_magnetons": 3.08, "start_made_by": "relaxation in the learned potential PET-OMat", "start_angstrom": {"symbols": ["Au", "Au", "Au", "Au", "Au", "Au", "Au", "Au", "Au", "Au", "Au", "Au", "Au", "Au", "Au", "Au", "Au", "Au", "Au", "Au", "Au", "Au", "Au", "Au", "Au", "Au", "Au", "Au", "Au", "Au", "Au", "Au", "Au", "Au", "Au", "Au", "Au", "Au", "Au", "Au", "Au", "Au", "Au", "Au", "Au", "Au", "Au", "Au", "Au", "Au", "Au", "Au", "Au", "Au", "Au", "Au", "Au", "Au", "Au", "Au", "Au", "Au", "Au", "Au", "Au", "Au", "Au", "Tc", "Au", "Au", "Au", "Au", "Au", "Au", "Au", "Au", "Au", "Au", "Au", "Au", "Au", "Au", "Au", "Au", "Au", "Au", "Au", "Au", "Au", "Au", "Au", "Au", "Au", "Au", "Au", "Au"], "cell": [[8.748961, 0.0, 0.0], [0.0, 8.748961, 0.0], [0.0, 0.874896, 22.723757]], "positions": [[0.708517, 8.957513, 17.678617], [2.182492, 2.67971, 18.185214], [0.719074, 5.066096, 18.922856], [2.166438, 7.471387, 19.694984], [0.717366, 1.135554, 20.357092], [2.182863, 3.586189, 20.959052], [0.7176, 6.029493, 21.697694], [2.209671, 8.44232, 22.437859], [0.736764, 1.26532, 0.345407], [2.189102, 3.703256, 1.012683], [0.736077, 6.107889, 1.781352], [2.190256, 8.541223, 2.417805], [0.735064, 2.250122, 3.057098], [2.194936, 4.697506, 3.864386], [0.733289, 7.04548, 4.573105], [2.189762, 0.749478, 5.135688], [2.204028, 6.572419, 16.980535], [0.739397, 2.211978, 15.760644], [2.192958, 4.586989, 15.07651], [0.729296, 7.054378, 14.578449], [2.18862, 0.659914, 13.868049], [0.732717, 3.080313, 13.033693], [2.193272, 5.583436, 12.399758], [0.733837, 8.028006, 11.788928], [2.19225, 1.659735, 10.966148], [0.733993, 4.100052, 10.358458], [2.193371, 6.605984, 9.73055], [0.73381, 9.025993, 8.893247], [2.191613, 2.621401, 8.169432], [0.734251, 5.09712, 7.685842], [2.193401, 7.462491, 7.003118], [0.733482, 3.142989, 5.753925], [3.650676, 8.959782, 17.645563], [5.118861, 2.67971, 18.185214], [3.650676, 5.024737, 18.893668], [5.134915, 7.471387, 19.694984], [3.650676, 1.167187, 20.352558], [5.118489, 3.586189, 20.959052], [3.650676, 6.01056, 21.706561], [5.091681, 8.44232, 22.437859], [3.650676, 1.278564, 0.338229], [5.112251, 3.703256, 1.012683], [3.650676, 6.104426, 1.787238], [5.111096, 8.541223, 2.417805], [3.650676, 2.247748, 3.057355], [5.106416, 4.697506, 3.864386], [3.650676, 7.05209, 4.570888], [5.111591, 0.749478, 5.135688], [5.097325, 6.572419, 16.980535], [3.650676, 2.217606, 15.7652], [5.108395, 4.586989, 15.07651], [3.650676, 7.060817, 14.571067], [5.112732, 0.659914, 13.868049], [3.650676, 3.077272, 13.033095], [5.108081, 5.583436, 12.399758], [3.650676, 8.030641, 11.794625], [5.109103, 1.659735, 10.966148], [3.650676, 4.094567, 10.355242], [5.107982, 6.605984, 9.73055], [3.650676, 9.025464, 8.894151], [5.109739, 2.621401, 8.169432], [3.650676, 5.095888, 7.686151], [5.107952, 7.462491, 7.003118], [3.650676, 3.137609, 5.755851], [6.592835, 8.957513, 17.678617], [8.025157, 2.729437, 18.159867], [6.582279, 5.066096, 18.922856], [8.025157, 7.468045, 19.708189], [6.583987, 1.135554, 20.357092], [8.025157, 3.564982, 20.974265], [6.583753, 6.029493, 21.697694], [8.025157, 8.429174, 22.410549], [6.564589, 1.26532, 0.345407], [8.025157, 3.698973, 1.020391], [6.565275, 6.107889, 1.781352], [8.025157, 8.532991, 2.412229], [6.566289, 2.250122, 3.057098], [8.025157, 4.696264, 3.858734], [6.568063, 7.04548, 4.573105], [8.025157, 0.750206, 5.134433], [8.025157, 6.591747, 17.016435], [6.561956, 2.211978, 15.760644], [8.025157, 4.593849, 15.099437], [6.572057, 7.054378, 14.578449], [8.025157, 0.660718, 13.865785], [6.568636, 3.080313, 13.033693], [8.025157, 5.582146, 12.409872], [6.567516, 8.028006, 11.788928], [8.025157, 1.661648, 10.966475], [6.56736, 4.100052, 10.358458], [8.025157, 6.604877, 9.732377], [6.567543, 9.025993, 8.893247], [8.025157, 2.624159, 8.171577], [6.567102, 5.09712, 7.685842], [8.025157, 7.46404, 7.0032], [6.567871, 3.142989, 5.753925]]}, "relaxed_by_dft_angstrom": {"symbols": ["Au", "Au", "Au", "Au", "Au", "Au", "Au", "Au", "Au", "Au", "Au", "Au", "Au", "Au", "Au", "Au", "Au", "Au", "Au", "Au", "Au", "Au", "Au", "Au", "Au", "Au", "Au", "Au", "Au", "Au", "Au", "Au", "Au", "Au", "Au", "Au", "Au", "Au", "Au", "Au", "Au", "Au", "Au", "Au", "Au", "Au", "Au", "Au", "Au", "Au", "Au", "Au", "Au", "Au", "Au", "Au", "Au", "Au", "Au", "Au", "Au", "Au", "Au", "Au", "Au", "Au", "Au", "Tc", "Au", "Au", "Au", "Au", "Au", "Au", "Au", "Au", "Au", "Au", "Au", "Au", "Au", "Au", "Au", "Au", "Au", "Au", "Au", "Au", "Au", "Au", "Au", "Au", "Au", "Au", "Au", "Au"], "cell": [[8.748961, 0.0, 0.0], [0.0, 8.748961, 0.0], [0.0, 0.874896, 22.723757]], "positions": [[0.718559, 8.964137, 17.673683], [2.185447, 2.669303, 18.190126], [0.726308, 5.051115, 18.907641], [2.178011, 7.464904, 19.701091], [0.723122, 1.146983, 20.363247], [2.188545, 3.599323, 20.963299], [0.723373, 6.02437, 21.707333], [2.201829, 8.441093, 22.433152], [0.734125, 1.274582, 0.343043], [2.18974, 3.704234, 1.023809], [0.735085, 6.113364, 1.790626], [2.193288, 8.538615, 2.407389], [0.734829, 2.251307, 3.054797], [2.192228, 4.693759, 3.869986], [0.733245, 7.046359, 4.572431], [2.190558, 0.744254, 5.127859], [2.198451, 6.581804, 16.985823], [0.740249, 2.217964, 15.756965], [2.193523, 4.591813, 15.080696], [0.73166, 7.058094, 14.573861], [2.19198, 0.660156, 13.86444], [0.734391, 3.080077, 13.0319], [2.192474, 5.582795, 12.39947], [0.733621, 8.027955, 11.788886], [2.194075, 1.657541, 10.967393], [0.735011, 4.097773, 10.357373], [2.192351, 6.603848, 9.728069], [0.734471, 9.02336, 8.896408], [2.191935, 2.619917, 8.173717], [0.733171, 5.094669, 7.682353], [2.192366, 7.46195, 7.001459], [0.734108, 3.132655, 5.755822], [3.650676, 8.964643, 17.649651], [5.115906, 2.669303, 18.190126], [3.650676, 5.015486, 18.884154], [5.123341, 7.464904, 19.701091], [3.650676, 1.175432, 20.364535], [5.112808, 3.599323, 20.963299], [3.650676, 6.015109, 21.725323], [5.099524, 8.441093, 22.433152], [3.650676, 1.284527, 0.342851], [5.111612, 3.704234, 1.023809], [3.650676, 6.104411, 1.796938], [5.108064, 8.538615, 2.407389], [3.650676, 2.246478, 3.062517], [5.109124, 4.693759, 3.869986], [3.650676, 7.044553, 4.573736], [5.110794, 0.744254, 5.127859], [5.102902, 6.581804, 16.985823], [3.650676, 2.221575, 15.762945], [5.10783, 4.591813, 15.080696], [3.650676, 7.05902, 14.57352], [5.109372, 0.660156, 13.86444], [3.650676, 3.079983, 13.034032], [5.108879, 5.582795, 12.39947], [3.650676, 8.025269, 11.793059], [5.107277, 1.657541, 10.967393], [3.650676, 4.096518, 10.357027], [5.109002, 6.603848, 9.728069], [3.650676, 9.021384, 8.894325], [5.109418, 2.619917, 8.173717], [3.650676, 5.092718, 7.68534], [5.108986, 7.46195, 7.001459], [3.650676, 3.129441, 5.758289], [6.582794, 8.964137, 17.673683], [8.025157, 2.72193, 18.158698], [6.575045, 5.051115, 18.907641], [8.025157, 7.462768, 19.688929], [6.578231, 1.146983, 20.363247], [8.025157, 3.575374, 20.965732], [6.57798, 6.02437, 21.707333], [8.025157, 8.430928, 22.41111], [6.567228, 1.274582, 0.343043], [8.025157, 3.710459, 1.022901], [6.566267, 6.113364, 1.790626], [8.025157, 8.540067, 2.407214], [6.566523, 2.251307, 3.054797], [8.025157, 4.695892, 3.867286], [6.568108, 7.046359, 4.572431], [8.025157, 0.747215, 5.130121], [8.025157, 6.589189, 17.001494], [6.561104, 2.217964, 15.756965], [8.025157, 4.593709, 15.088414], [6.569692, 7.058094, 14.573861], [8.025157, 0.664081, 13.86467], [6.566962, 3.080077, 13.0319], [8.025157, 5.582099, 12.403518], [6.567731, 8.027955, 11.788886], [8.025157, 1.660082, 10.96574], [6.566342, 4.097773, 10.357373], [8.025157, 6.602665, 9.729706], [6.566881, 9.02336, 8.896408], [8.025157, 2.622376, 8.173255], [6.568182, 5.094669, 7.682353], [8.025157, 7.466158, 7.002286], [6.567245, 3.132655, 5.755822]]}}, {"cell": "Σ9(221) tilt boundary with one Tc", "site": "in place of one Au, 0.0 Å from site 10, with like sites only 2.92 Å apart, 12 neighbours at 2.84–2.95 Å and the next at 4.09, +2.9 µB", "energy_from_the_grain_eV": 0.028, "dft_version": "0.2.0", "k_mesh": [4, 4, 2], "energy_eV": -1255938.3854972543, "stress_GPa": [[1.8154, -0.0, -0.0], [-0.0, 0.881, -0.0232], [-0.0, -0.0232, 0.1585]], "total_site_moment_bohr_magnetons": 3.29, "start_made_by": "relaxation in the learned potential PET-OMat", "start_angstrom": {"symbols": ["Au", "Au", "Au", "Au", "Au", "Au", "Au", "Au", "Au", "Au", "Au", "Au", "Au", "Au", "Au", "Au", "Au", "Au", "Au", "Au", "Au", "Au", "Au", "Au", "Au", "Au", "Au", "Au", "Au", "Au", "Au", "Au", "Au", "Au", "Au", "Au", "Au", "Au", "Au", "Au", "Au", "Au", "Au", "Au", "Au", "Au", "Au", "Au", "Au", "Au", "Au", "Au", "Au", "Au", "Au", "Au", "Au", "Au", "Au", "Au", "Au", "Au", "Au", "Au", "Au", "Au", "Au", "Au", "Au", "Au", "Au", "Au", "Au", "Au", "Au", "Au", "Au", "Au", "Au", "Au", "Au", "Au", "Au", "Au", "Au", "Au", "Tc", "Au", "Au", "Au", "Au", "Au", "Au", "Au", "Au", "Au"], "cell": [[8.748961, 0.0, 0.0], [0.0, 8.748961, 0.0], [0.0, 0.874896, 22.723757]], "positions": [[0.733724, 8.967028, 17.649022], [2.192824, 2.677078, 18.163491], [0.735209, 5.025758, 18.867558], [2.192197, 7.464918, 19.703955], [0.732691, 1.184847, 20.352867], [2.190264, 3.607224, 20.954287], [0.733678, 6.012474, 21.725117], [2.192483, 8.442651, 22.41932], [0.733234, 1.277285, 0.338865], [2.192083, 3.702043, 1.02997], [0.735043, 6.109836, 1.79383], [2.193753, 8.539978, 2.401844], [0.734751, 2.251347, 3.062743], [2.192875, 4.692776, 3.883221], [0.732842, 7.045452, 4.576507], [2.192252, 0.745293, 5.11922], [2.19119, 6.599669, 16.986039], [0.738028, 2.198838, 15.738563], [2.215419, 4.579597, 15.119238], [0.722595, 7.018878, 14.537627], [2.180251, 0.661091, 13.829509], [0.718461, 3.121652, 13.034911], [2.167402, 5.576945, 12.411135], [0.717633, 7.981127, 11.787894], [2.184421, 1.655141, 10.987817], [0.709107, 4.11868, 10.379841], [2.208719, 6.611717, 9.716565], [0.735205, 9.020766, 8.901891], [2.185985, 2.643457, 8.210599], [0.73458, 5.103192, 7.679951], [2.191939, 7.478016, 7.003156], [0.736178, 3.12631, 5.77294], [3.650676, 8.96876, 17.648654], [5.108529, 2.677078, 18.163491], [3.650676, 5.02461, 18.877478], [5.109156, 7.464918, 19.703955], [3.650676, 1.18244, 20.351898], [5.111089, 3.607224, 20.954287], [3.650676, 6.012462, 21.72678], [5.108869, 8.442651, 22.41932], [3.650676, 1.280053, 0.333073], [5.10927, 3.702043, 1.02997], [3.650676, 6.108519, 1.796195], [5.1076, 8.539978, 2.401844], [3.650676, 2.252276, 3.059775], [5.108478, 4.692776, 3.883221], [3.650676, 7.044854, 4.576767], [5.109101, 0.745293, 5.11922], [5.110163, 6.599669, 16.986039], [3.650676, 2.191237, 15.733156], [5.085934, 4.579597, 15.119238], [3.650676, 7.069945, 14.577151], [5.121102, 0.661091, 13.829509], [3.650676, 3.09397, 13.031364], [5.133951, 5.576945, 12.411135], [3.650676, 8.008936, 11.792495], [5.116932, 1.655141, 10.987817], [3.650676, 4.1092, 10.368629], [5.092634, 6.611717, 9.716565], [3.650676, 9.0447, 8.902606], [5.115368, 2.643457, 8.210599], [3.650676, 5.100594, 7.680336], [5.109414, 7.478016, 7.003156], [3.650676, 3.119546, 5.776555], [6.567629, 8.967028, 17.649022], [8.025157, 2.6838, 18.155375], [6.566144, 5.025758, 18.867558], [8.025157, 7.464764, 19.700097], [6.568662, 1.184847, 20.352867], [8.025157, 3.609429, 20.952971], [6.567675, 6.012474, 21.725117], [8.025157, 8.441713, 22.418712], [6.568119, 1.277285, 0.338865], [8.025157, 3.701086, 1.032209], [6.56631, 6.109836, 1.79383], [8.025157, 8.538623, 2.406023], [6.566602, 2.251347, 3.062743], [8.025157, 4.693095, 3.879623], [6.568511, 7.045452, 4.576507], [8.025157, 0.745562, 5.126934], [8.025157, 6.596665, 16.98246], [6.563325, 2.198838, 15.738563], [8.025157, 4.58293, 15.097505], [6.578758, 7.018878, 14.537627], [8.025157, 0.669468, 13.849682], [6.582892, 3.121652, 13.034911], [8.025157, 5.56799, 12.43677], [6.58372, 7.981127, 11.787894], [8.025157, 1.629418, 10.972566], [6.592246, 4.11868, 10.379841], [8.025157, 6.570361, 9.7618], [6.566148, 9.020766, 8.901891], [8.025157, 2.622357, 8.186809], [6.566773, 5.103192, 7.679951], [8.025157, 7.470202, 7.016187], [6.565175, 3.12631, 5.77294]]}, "relaxed_by_dft_angstrom": {"symbols": ["Au", "Au", "Au", "Au", "Au", "Au", "Au", "Au", "Au", "Au", "Au", "Au", "Au", "Au", "Au", "Au", "Au", "Au", "Au", "Au", "Au", "Au", "Au", "Au", "Au", "Au", "Au", "Au", "Au", "Au", "Au", "Au", "Au", "Au", "Au", "Au", "Au", "Au", "Au", "Au", "Au", "Au", "Au", "Au", "Au", "Au", "Au", "Au", "Au", "Au", "Au", "Au", "Au", "Au", "Au", "Au", "Au", "Au", "Au", "Au", "Au", "Au", "Au", "Au", "Au", "Au", "Au", "Au", "Au", "Au", "Au", "Au", "Au", "Au", "Au", "Au", "Au", "Au", "Au", "Au", "Au", "Au", "Au", "Au", "Au", "Au", "Tc", "Au", "Au", "Au", "Au", "Au", "Au", "Au", "Au", "Au"], "cell": [[8.748961, 0.0, 0.0], [0.0, 8.748961, 0.0], [0.0, 0.874896, 22.723757]], "positions": [[0.73358, 8.969524, 17.649319], [2.193528, 2.677398, 18.172803], [0.735089, 5.024064, 18.878744], [2.190301, 7.467438, 19.704191], [0.732837, 1.182097, 20.36059], [2.190038, 3.606354, 20.961499], [0.733537, 6.011593, 21.728305], [2.192667, 8.441943, 22.418394], [0.733351, 1.28005, 0.342352], [2.193074, 3.704523, 1.029793], [0.735689, 6.112632, 1.79311], [2.193935, 8.539532, 2.399316], [0.736046, 2.25064, 3.061986], [2.192567, 4.691753, 3.873567], [0.733396, 7.045727, 4.571107], [2.192353, 0.742217, 5.122095], [2.193656, 6.591045, 16.993592], [0.738273, 2.209222, 15.746592], [2.208558, 4.583881, 15.1072], [0.724804, 7.040064, 14.557006], [2.188887, 0.655472, 13.845566], [0.72686, 3.106235, 13.038575], [2.175581, 5.580945, 12.408858], [0.724871, 7.999553, 11.793501], [2.188561, 1.662873, 10.969124], [0.716653, 4.11254, 10.37968], [2.199629, 6.610301, 9.720453], [0.731382, 9.021471, 8.894801], [2.190881, 2.626809, 8.185133], [0.734573, 5.095348, 7.688866], [2.193176, 7.466885, 6.999063], [0.734286, 3.130811, 5.764131], [3.650676, 8.967417, 17.650915], [5.107825, 2.677398, 18.172803], [3.650676, 5.024596, 18.887389], [5.111051, 7.467438, 19.704191], [3.650676, 1.183048, 20.354523], [5.111315, 3.606354, 20.961499], [3.650676, 6.014188, 21.725231], [5.108686, 8.441943, 22.418394], [3.650676, 1.279778, 0.334163], [5.108279, 3.704523, 1.029793], [3.650676, 6.110796, 1.791998], [5.107418, 8.539532, 2.399316], [3.650676, 2.246681, 3.054841], [5.108786, 4.691753, 3.873567], [3.650676, 7.041733, 4.571971], [5.108999, 0.742217, 5.122095], [5.107697, 6.591045, 16.993592], [3.650676, 2.20126, 15.744799], [5.092795, 4.583881, 15.1072], [3.650676, 7.05634, 14.57746], [5.112466, 0.655472, 13.845566], [3.650676, 3.080874, 13.029566], [5.125771, 5.580945, 12.408858], [3.650676, 8.022606, 11.786721], [5.112792, 1.662873, 10.969124], [3.650676, 4.109173, 10.359999], [5.101723, 6.610301, 9.720453], [3.650676, 9.032431, 8.894936], [5.110471, 2.626809, 8.185133], [3.650676, 5.093345, 7.679923], [5.108177, 7.466885, 6.999063], [3.650676, 3.12254, 5.760966], [6.567773, 8.969524, 17.649319], [8.025157, 2.678667, 18.168487], [6.566264, 5.024064, 18.878744], [8.025157, 7.464535, 19.701624], [6.568516, 1.182097, 20.36059], [8.025157, 3.605966, 20.959741], [6.567816, 6.011593, 21.728305], [8.025157, 8.437628, 22.418359], [6.568001, 1.28005, 0.342352], [8.025157, 3.703725, 1.034253], [6.565664, 6.112632, 1.79311], [8.025157, 8.540051, 2.39852], [6.565307, 2.25064, 3.061986], [8.025157, 4.694417, 3.872583], [6.567956, 7.045727, 4.571107], [8.025157, 0.74333, 5.119794], [8.025157, 6.591882, 16.992485], [6.56308, 2.209222, 15.746592], [8.025157, 4.591007, 15.097393], [6.576549, 7.040064, 14.557006], [8.025157, 0.669007, 13.857436], [6.574492, 3.106235, 13.038575], [8.025157, 5.578395, 12.438282], [6.576482, 7.999553, 11.793501], [8.025157, 1.643256, 10.969843], [6.5847, 4.11254, 10.37968], [8.025157, 6.583462, 9.75354], [6.569971, 9.021471, 8.894801], [8.025157, 2.623854, 8.177996], [6.56678, 5.095348, 7.688866], [8.025157, 7.463818, 7.003261], [6.567067, 3.130811, 5.764131]]}}, {"cell": "Σ9(221) tilt boundary with one Tc", "site": "in place of one Au, 0.1 Å from site 4, with like sites only 2.92 Å apart, 11 neighbours at 2.85–2.95 Å and the next at 3.63, +3.0 µB", "energy_from_the_grain_eV": 0.099, "dft_version": "0.2.0", "k_mesh": [4, 4, 2], "energy_eV": -1255938.315029824, "stress_GPa": [[1.8551, -0.0, -0.0], [-0.0, 0.8515, -0.0114], [-0.0, -0.0114, 0.1377]], "total_site_moment_bohr_magnetons": 3.33, "start_made_by": "relaxation in the learned potential PET-OMat", "start_angstrom": {"symbols": ["Au", "Au", "Au", "Au", "Au", "Au", "Au", "Au", "Au", "Au", "Au", "Au", "Au", "Au", "Au", "Au", "Au", "Au", "Au", "Au", "Au", "Au", "Au", "Au", "Au", "Au", "Au", "Au", "Tc", "Au", "Au", "Au", "Au", "Au", "Au", "Au", "Au", "Au", "Au", "Au", "Au", "Au", "Au", "Au", "Au", "Au", "Au", "Au", "Au", "Au", "Au", "Au", "Au", "Au", "Au", "Au", "Au", "Au", "Au", "Au", "Au", "Au", "Au", "Au", "Au", "Au", "Au", "Au", "Au", "Au", "Au", "Au", "Au", "Au", "Au", "Au", "Au", "Au", "Au", "Au", "Au", "Au", "Au", "Au", "Au", "Au", "Au", "Au", "Au", "Au", "Au", "Au", "Au", "Au", "Au", "Au"], "cell": [[8.748961, 0.0, 0.0], [0.0, 8.748961, 0.0], [0.0, 0.874896, 22.723757]], "positions": [[0.734734, 8.959451, 17.633951], [2.192516, 2.660671, 18.17853], [0.734538, 5.009827, 18.888099], [2.192516, 7.457016, 19.702647], [0.735682, 1.168076, 20.35368], [2.192516, 3.593178, 20.969485], [0.735954, 6.00397, 21.733007], [2.192516, 8.433547, 22.429196], [0.735171, 1.265951, 0.345592], [2.192516, 3.688222, 1.041425], [0.734174, 6.097754, 1.799583], [2.192516, 8.540879, 2.420422], [0.732059, 2.24842, 3.078403], [2.192516, 4.679249, 3.889425], [0.729786, 7.041437, 4.563738], [2.192516, 0.736825, 5.152013], [2.192516, 6.571045, 16.998739], [0.735659, 2.226762, 15.747894], [2.192516, 4.603168, 15.077765], [0.734553, 7.073815, 14.58368], [2.192516, 0.676488, 13.839388], [0.73134, 3.096794, 13.029541], [2.192516, 5.593061, 12.39535], [0.729951, 8.02354, 11.786699], [2.192516, 1.648672, 10.962399], [0.750737, 4.082796, 10.340993], [2.192516, 6.665998, 9.731687], [0.760071, 9.094161, 8.814853], [2.192516, 2.707363, 8.262145], [0.74784, 5.109099, 7.698956], [2.192516, 7.436821, 6.983223], [0.76807, 3.101931, 5.82542], [3.650298, 8.959451, 17.633951], [5.109467, 2.661154, 18.176636], [3.650494, 5.009827, 18.888099], [5.10751, 7.456786, 19.700906], [3.649351, 1.168076, 20.35368], [5.108566, 3.593114, 20.965492], [3.649078, 6.00397, 21.733007], [5.106636, 8.432898, 22.420554], [3.649861, 1.265951, 0.345592], [5.10867, 3.692152, 1.03482], [3.650859, 6.097754, 1.799583], [5.107961, 8.531447, 2.404519], [3.652973, 2.24842, 3.078403], [5.102142, 4.674545, 3.897274], [3.655246, 7.041437, 4.563738], [5.112107, 0.748478, 5.117967], [5.109763, 6.573564, 16.995759], [3.649374, 2.226762, 15.747894], [5.112102, 4.601109, 15.077752], [3.65048, 7.073815, 14.58368], [5.106746, 0.665479, 13.851264], [3.653692, 3.096794, 13.029541], [5.101271, 5.57475, 12.379259], [3.655082, 8.02354, 11.786699], [5.114492, 1.642201, 10.974062], [3.634295, 4.082796, 10.340993], [5.101076, 6.633848, 9.716449], [3.624962, 9.094161, 8.814853], [5.086497, 2.654644, 8.194301], [3.637192, 5.109099, 7.698956], [5.112269, 7.473221, 6.996032], [3.616962, 3.101931, 5.82542], [6.566997, 8.959203, 17.638949], [8.024527, 2.661154, 18.176636], [6.566997, 5.011113, 18.884922], [8.026484, 7.456786, 19.700906], [6.566997, 1.168249, 20.356566], [8.025427, 3.593114, 20.965492], [6.566997, 6.005436, 21.728261], [8.027358, 8.432898, 22.420554], [6.566997, 1.266604, 0.343747], [8.025323, 3.692152, 1.03482], [6.566997, 6.097841, 1.794587], [8.026033, 8.531447, 2.404519], [6.566997, 2.249101, 3.065595], [8.031852, 4.674545, 3.897274], [6.566997, 7.035214, 4.567261], [8.021886, 0.748478, 5.117967], [8.024231, 6.573564, 16.995759], [6.566997, 2.219262, 15.745799], [8.021891, 4.601109, 15.077752], [6.566997, 7.065285, 14.568998], [8.027247, 0.665479, 13.851264], [6.566997, 3.088858, 13.026712], [8.032723, 5.57475, 12.379259], [6.566997, 8.014942, 11.782014], [8.019501, 1.642201, 10.974062], [6.566997, 4.093927, 10.35005], [8.032918, 6.633848, 9.716449], [6.566997, 9.049346, 8.877355], [8.047496, 2.654644, 8.194301], [6.566997, 5.112236, 7.688455], [8.021724, 7.473221, 6.996032], [6.566997, 3.126522, 5.780253]]}, "relaxed_by_dft_angstrom": {"symbols": ["Au", "Au", "Au", "Au", "Au", "Au", "Au", "Au", "Au", "Au", "Au", "Au", "Au", "Au", "Au", "Au", "Au", "Au", "Au", "Au", "Au", "Au", "Au", "Au", "Au", "Au", "Au", "Au", "Tc", "Au", "Au", "Au", "Au", "Au", "Au", "Au", "Au", "Au", "Au", "Au", "Au", "Au", "Au", "Au", "Au", "Au", "Au", "Au", "Au", "Au", "Au", "Au", "Au", "Au", "Au", "Au", "Au", "Au", "Au", "Au", "Au", "Au", "Au", "Au", "Au", "Au", "Au", "Au", "Au", "Au", "Au", "Au", "Au", "Au", "Au", "Au", "Au", "Au", "Au", "Au", "Au", "Au", "Au", "Au", "Au", "Au", "Au", "Au", "Au", "Au", "Au", "Au", "Au", "Au", "Au", "Au"], "cell": [[8.748961, 0.0, 0.0], [0.0, 8.748961, 0.0], [0.0, 0.874896, 22.723757]], "positions": [[0.734143, 8.957174, 17.638261], [2.192516, 2.658171, 18.183466], [0.735523, 5.007809, 18.887829], [2.192516, 7.454212, 19.700484], [0.736232, 1.164064, 20.358154], [2.192516, 3.591355, 20.968844], [0.734366, 6.00217, 21.727597], [2.192516, 8.426884, 22.423996], [0.735841, 1.266347, 0.34227], [2.192516, 3.69619, 1.031272], [0.732144, 6.107229, 1.795218], [2.192516, 8.532598, 2.412199], [0.733042, 2.246889, 3.060053], [2.192516, 4.687264, 3.865607], [0.733377, 7.037357, 4.577082], [2.192516, 0.73846, 5.134487], [2.192516, 6.569926, 16.997381], [0.735056, 2.230263, 15.756988], [2.192516, 4.604075, 15.075272], [0.732336, 7.075531, 14.585903], [2.192516, 0.672511, 13.861302], [0.73022, 3.094754, 13.034697], [2.192516, 5.587267, 12.398044], [0.734461, 8.029386, 11.793949], [2.192516, 1.662351, 10.977394], [0.744256, 4.085332, 10.341969], [2.192516, 6.634165, 9.733533], [0.746339, 9.066635, 8.87407], [2.192516, 2.675301, 8.2073], [0.74005, 5.099289, 7.684043], [2.192516, 7.462275, 7.00608], [0.751514, 3.114191, 5.778419], [3.65089, 8.957174, 17.638261], [5.108549, 2.65732, 18.18566], [3.64951, 5.007809, 18.887829], [5.109454, 7.455147, 19.701519], [3.648801, 1.164064, 20.358154], [5.10646, 3.591665, 20.967251], [3.650666, 6.00217, 21.727597], [5.107345, 8.431787, 22.417702], [3.649192, 1.266347, 0.34227], [5.108953, 3.699062, 1.030668], [3.652889, 6.107229, 1.795218], [5.108691, 8.535082, 2.400168], [3.651991, 2.246889, 3.060053], [5.107981, 4.685768, 3.873133], [3.651655, 7.037357, 4.577082], [5.110684, 0.740881, 5.114367], [5.109029, 6.569305, 17.001552], [3.649976, 2.230263, 15.756988], [5.110207, 4.605238, 15.076582], [3.652697, 7.075531, 14.585903], [5.1087, 0.6737, 13.860498], [3.654813, 3.094754, 13.034697], [5.103852, 5.590376, 12.395247], [3.650571, 8.029386, 11.793949], [5.115408, 1.657337, 10.973724], [3.640776, 4.085332, 10.341969], [5.105377, 6.61493, 9.727541], [3.638694, 9.066635, 8.87407], [5.096566, 2.635174, 8.173377], [3.644983, 5.099289, 7.684043], [5.109625, 7.477905, 7.005561], [3.633519, 3.114191, 5.778419], [6.566997, 8.958272, 17.636997], [8.025445, 2.65732, 18.18566], [6.566997, 5.007144, 18.891832], [8.02454, 7.455147, 19.701519], [6.566997, 1.167656, 20.357501], [8.027534, 3.591665, 20.967251], [6.566997, 6.003251, 21.726857], [8.026649, 8.431787, 22.417702], [6.566997, 1.271753, 0.339257], [8.02504, 3.699062, 1.030668], [6.566997, 6.111347, 1.789981], [8.025303, 8.535082, 2.400168], [6.566997, 2.246782, 3.057273], [8.026012, 4.685768, 3.873133], [6.566997, 7.037224, 4.575518], [8.023309, 0.740881, 5.114367], [8.024964, 6.569305, 17.001552], [6.566997, 2.233376, 15.756812], [8.023786, 4.605238, 15.076582], [6.566997, 7.080515, 14.585911], [8.025294, 0.6737, 13.860498], [6.566997, 3.096446, 13.029453], [8.030142, 5.590376, 12.395247], [6.566997, 8.028363, 11.792657], [8.018586, 1.657337, 10.973724], [6.566997, 4.104725, 10.353761], [8.028617, 6.61493, 9.727541], [6.566997, 9.035892, 8.894602], [8.037428, 2.635174, 8.173377], [6.566997, 5.106232, 7.681178], [8.024368, 7.477905, 7.005561], [6.566997, 3.129513, 5.759278]]}}, {"cell": "clean Σ11(113) tilt boundary", "k_mesh": [4, 4, 2], "energy_eV": -1263695.1050534805, "stress_GPa": [[1.6013, 0.0228, -0.0602], [0.0228, 1.009, -0.0839], [-0.0602, -0.0839, 0.1366]], "total_site_moment_bohr_magnetons": 0.0, "start_made_by": "relaxation in the learned potential PET-OMat", "start_angstrom": {"symbols": ["Au", "Au", "Au", "Au", "Au", "Au", "Au", "Au", "Au", "Au", "Au", "Au", "Au", "Au", "Au", "Au", "Au", "Au", "Au", "Au", "Au", "Au", "Au", "Au", "Au", "Au", "Au", "Au", "Au", "Au", "Au", "Au", "Au", "Au", "Au", "Au", "Au", "Au", "Au", "Au", "Au", "Au", "Au", "Au", "Au", "Au", "Au", "Au", "Au", "Au", "Au", "Au", "Au", "Au", "Au", "Au", "Au", "Au", "Au", "Au", "Au", "Au", "Au", "Au", "Au", "Au", "Au", "Au", "Au", "Au", "Au", "Au", "Au", "Au", "Au", "Au", "Au", "Au", "Au", "Au", "Au", "Au", "Au", "Au", "Au", "Au", "Au", "Au", "Au", "Au", "Au", "Au", "Au", "Au", "Au", "Au"], "cell": [[8.748961, 0.0, -0.0], [0.0, 9.672341, 0.0], [-1.45816, 0.322411, 20.203903]], "positions": [[1.474496, 0.889188, 15.903014], [1.472455, 3.501271, 17.052538], [0.012107, 1.27836, 18.371809], [0.009896, 3.880504, 19.562474], [2.925532, 1.340649, 0.649553], [2.923322, 3.942793, 1.840217], [1.462973, 1.719882, 3.159488], [1.460933, 4.331966, 4.309012], [0.013176, 3.117841, 14.535569], [1.46879, 0.89803, 13.159774], [1.469209, 3.515287, 12.022887], [0.009664, 1.307419, 10.686783], [2.925765, 3.913735, 9.525243], [1.46622, 1.705866, 8.18914], [1.466639, 4.323123, 7.052253], [2.922253, 2.103312, 5.676458], [2.932656, 5.725358, 15.903014], [2.930615, 8.337442, 17.052538], [1.470267, 6.114531, 18.371809], [1.468057, 8.716675, 19.562474], [4.383692, 6.17682, 0.649553], [4.381482, 8.778964, 1.840217], [2.921134, 6.556053, 3.159488], [2.919093, 9.168136, 4.309012], [1.471336, 7.954012, 14.535569], [2.92695, 5.734201, 13.159774], [2.927369, 8.351458, 12.022887], [1.467824, 6.143589, 10.686783], [4.383925, 8.749905, 9.525243], [2.92438, 6.542037, 8.18914], [2.924799, 9.159294, 7.052253], [4.380413, 6.939483, 5.676458], [4.390816, 0.889188, 15.903014], [4.388776, 3.501271, 17.052538], [2.928428, 1.27836, 18.371809], [2.926217, 3.880504, 19.562474], [5.841853, 1.340649, 0.649553], [5.839642, 3.942793, 1.840217], [4.379294, 1.719882, 3.159488], [4.377253, 4.331966, 4.309012], [2.929496, 3.117841, 14.535569], [4.38511, 0.89803, 13.159774], [4.385529, 3.515287, 12.022887], [2.925984, 1.307419, 10.686783], [5.842086, 3.913735, 9.525243], [4.382541, 1.705866, 8.18914], [4.382959, 4.323123, 7.052253], [5.838574, 2.103312, 5.676458], [5.848977, 5.725358, 15.903014], [5.846936, 8.337442, 17.052538], [4.386588, 6.114531, 18.371809], [4.384377, 8.716675, 19.562474], [7.300013, 6.17682, 0.649553], [7.297802, 8.778964, 1.840217], [5.837454, 6.556053, 3.159488], [5.835413, 9.168136, 4.309012], [4.387656, 7.954012, 14.535569], [5.84327, 5.734201, 13.159774], [5.843689, 8.351458, 12.022887], [4.384144, 6.143589, 10.686783], [7.300246, 8.749905, 9.525243], [5.840701, 6.542037, 8.18914], [5.84112, 9.159294, 7.052253], [7.296734, 6.939483, 5.676458], [7.307137, 0.889188, 15.903014], [7.305096, 3.501271, 17.052538], [5.844748, 1.27836, 18.371809], [5.842537, 3.880504, 19.562474], [0.009212, 1.340649, 0.649553], [0.007001, 3.942793, 1.840217], [7.295614, 1.719882, 3.159488], [7.293574, 4.331966, 4.309012], [5.845817, 3.117841, 14.535569], [7.301431, 0.89803, 13.159774], [7.30185, 3.515287, 12.022887], [5.842305, 1.307419, 10.686783], [0.009445, 3.913735, 9.525243], [7.298861, 1.705866, 8.18914], [7.29928, 4.323123, 7.052253], [0.005933, 2.103312, 5.676458], [0.016336, 5.725358, 15.903014], [0.014295, 8.337442, 17.052538], [7.302908, 6.114531, 18.371809], [7.300698, 8.716675, 19.562474], [1.467372, 6.17682, 0.649553], [1.465161, 8.778964, 1.840217], [0.004813, 6.556053, 3.159488], [0.002772, 9.168136, 4.309012], [7.303977, 7.954012, 14.535569], [0.010629, 5.734201, 13.159774], [0.011048, 8.351458, 12.022887], [7.300465, 6.143589, 10.686783], [1.467605, 8.749905, 9.525243], [0.00806, 6.542037, 8.18914], [0.008479, 9.159294, 7.052253], [1.464093, 6.939483, 5.676458]]}, "relaxed_by_dft_angstrom": {"symbols": ["Au", "Au", "Au", "Au", "Au", "Au", "Au", "Au", "Au", "Au", "Au", "Au", "Au", "Au", "Au", "Au", "Au", "Au", "Au", "Au", "Au", "Au", "Au", "Au", "Au", "Au", "Au", "Au", "Au", "Au", "Au", "Au", "Au", "Au", "Au", "Au", "Au", "Au", "Au", "Au", "Au", "Au", "Au", "Au", "Au", "Au", "Au", "Au", "Au", "Au", "Au", "Au", "Au", "Au", "Au", "Au", "Au", "Au", "Au", "Au", "Au", "Au", "Au", "Au", "Au", "Au", "Au", "Au", "Au", "Au", "Au", "Au", "Au", "Au", "Au", "Au", "Au", "Au", "Au", "Au", "Au", "Au", "Au", "Au", "Au", "Au", "Au", "Au", "Au", "Au", "Au", "Au", "Au", "Au", "Au", "Au"], "cell": [[8.748961, 0.0, 0.0], [0.0, 9.672341, 0.0], [-1.45816, 0.322411, 20.203903]], "positions": [[1.462733, 0.82337, 15.901835], [1.465332, 3.448402, 17.048125], [0.008065, 1.247848, 18.374719], [0.009498, 3.867455, 19.557189], [2.92593, 1.353698, 0.654838], [2.927363, 3.973306, 1.837307], [1.470097, 1.772751, 3.163901], [1.472696, 4.397784, 4.310191], [0.010022, 3.039723, 14.536268], [1.473554, 0.843399, 13.15572], [1.470501, 3.47619, 12.028495], [0.010741, 1.298794, 10.679949], [2.924688, 3.92236, 9.532078], [1.464928, 1.744964, 8.183531], [1.461875, 4.377754, 7.056307], [2.925407, 2.181431, 5.675758], [2.920893, 5.65954, 15.901835], [2.923492, 8.284573, 17.048125], [1.466226, 6.084018, 18.374719], [1.467659, 8.703626, 19.557189], [4.384091, 6.189869, 0.654838], [4.385524, 8.809476, 1.837307], [2.928257, 6.608922, 3.163901], [2.930856, 9.233954, 4.310191], [1.468182, 7.875893, 14.536268], [2.931714, 5.67957, 13.15572], [2.928662, 8.31236, 12.028495], [1.468901, 6.134964, 10.679949], [4.382848, 8.75853, 9.532078], [2.923088, 6.581134, 8.183531], [2.920035, 9.213925, 7.056307], [4.383567, 7.017601, 5.675758], [4.379053, 0.82337, 15.901835], [4.381652, 3.448402, 17.048125], [2.924386, 1.247848, 18.374719], [2.925819, 3.867455, 19.557189], [5.842251, 1.353698, 0.654838], [5.843684, 3.973306, 1.837307], [4.386417, 1.772751, 3.163901], [4.389017, 4.397784, 4.310191], [2.926343, 3.039723, 14.536268], [4.389874, 0.843399, 13.15572], [4.386822, 3.47619, 12.028495], [2.927061, 1.298794, 10.679949], [5.841008, 3.92236, 9.532078], [4.381248, 1.744964, 8.183531], [4.378195, 4.377754, 7.056307], [5.841727, 2.181431, 5.675758], [5.837213, 5.65954, 15.901835], [5.839812, 8.284573, 17.048125], [4.382546, 6.084018, 18.374719], [4.383979, 8.703626, 19.557189], [7.300411, 6.189869, 0.654838], [7.301844, 8.809476, 1.837307], [5.844578, 6.608922, 3.163901], [5.847177, 9.233954, 4.310191], [4.384503, 7.875893, 14.536268], [5.848035, 5.67957, 13.15572], [5.844982, 8.31236, 12.028495], [4.385221, 6.134964, 10.679949], [7.299168, 8.75853, 9.532078], [5.839408, 6.581134, 8.183531], [5.836355, 9.213925, 7.056307], [7.299887, 7.017601, 5.675758], [7.295373, 0.82337, 15.901835], [7.297973, 3.448402, 17.048125], [5.840706, 1.247848, 18.374719], [5.842139, 3.867455, 19.557189], [0.00961, 1.353698, 0.654838], [0.011043, 3.973306, 1.837307], [7.302738, 1.772751, 3.163901], [7.305337, 4.397784, 4.310191], [5.842663, 3.039723, 14.536268], [7.306195, 0.843399, 13.15572], [7.303142, 3.47619, 12.028495], [5.843382, 1.298794, 10.679949], [0.008368, 3.92236, 9.532078], [7.297568, 1.744964, 8.183531], [7.294516, 4.377754, 7.056307], [0.009086, 2.181431, 5.675758], [0.004572, 5.65954, 15.901835], [0.007172, 8.284573, 17.048125], [7.298866, 6.084018, 18.374719], [7.300299, 8.703626, 19.557189], [1.46777, 6.189869, 0.654838], [1.469203, 8.809476, 1.837307], [0.011937, 6.608922, 3.163901], [0.014536, 9.233954, 4.310191], [7.300823, 7.875893, 14.536268], [0.015394, 5.67957, 13.15572], [0.012341, 8.31236, 12.028495], [7.301542, 6.134964, 10.679949], [1.466528, 8.75853, 9.532078], [0.006767, 6.581134, 8.183531], [0.003715, 9.213925, 7.056307], [1.467247, 7.017601, 5.675758]]}}, {"cell": "Σ11(113) tilt boundary with one Tc", "site": "in place of one Au, 0.0 Å from site 2, with like sites only 2.92 Å apart, 12 neighbours at 2.85–2.96 Å and the next at 4.11, +2.8 µB", "energy_from_the_grain_eV": -0.033, "dft_version": "0.2.0", "k_mesh": [4, 4, 2], "energy_eV": -1255939.903787433, "stress_GPa": [[1.5975, 0.0212, -0.0482], [0.0212, 1.0939, -0.082], [-0.0482, -0.082, 0.2271]], "total_site_moment_bohr_magnetons": 3.15, "start_made_by": "relaxation in the learned potential PET-OMat", "start_angstrom": {"symbols": ["Au", "Au", "Au", "Au", "Au", "Au", "Au", "Au", "Au", "Au", "Au", "Au", "Au", "Au", "Au", "Au", "Au", "Au", "Au", "Au", "Au", "Au", "Au", "Au", "Au", "Au", "Au", "Au", "Au", "Au", "Au", "Au", "Au", "Au", "Au", "Au", "Au", "Au", "Au", "Au", "Au", "Au", "Au", "Au", "Au", "Au", "Au", "Au", "Au", "Au", "Au", "Au", "Au", "Au", "Au", "Au", "Au", "Au", "Tc", "Au", "Au", "Au", "Au", "Au", "Au", "Au", "Au", "Au", "Au", "Au", "Au", "Au", "Au", "Au", "Au", "Au", "Au", "Au", "Au", "Au", "Au", "Au", "Au", "Au", "Au", "Au", "Au", "Au", "Au", "Au", "Au", "Au", "Au", "Au", "Au", "Au"], "cell": [[8.748961, 0.0, 0.0], [0.0, 9.672341, 0.0], [-1.45816, 0.322411, 20.203903]], "positions": [[1.462531, 0.7934, 15.892982], [1.462925, 3.426424, 17.05062], [0.010224, 1.237746, 18.373478], [0.006953, 3.864656, 19.561369], [2.924405, 1.359513, 0.656901], [2.927075, 3.985928, 1.841358], [1.468789, 1.791758, 3.167958], [1.473911, 4.421395, 4.317241], [0.004455, 2.992645, 14.537829], [1.474575, 0.803252, 13.143056], [1.475168, 3.453618, 12.032715], [0.028928, 1.332794, 10.671719], [2.93896, 3.965511, 9.545384], [1.471467, 1.77894, 8.180427], [1.463842, 4.413852, 7.066206], [2.926324, 2.206371, 5.683377], [2.915271, 5.638618, 15.90921], [2.927623, 8.265234, 17.03616], [1.465826, 6.073642, 18.384218], [1.469715, 8.703441, 19.555007], [4.385689, 6.197667, 0.65802], [4.382831, 8.82245, 1.845633], [2.9298, 6.628021, 3.168271], [2.923419, 9.25697, 4.320685], [1.467034, 7.837985, 14.529849], [2.919763, 5.633834, 13.165815], [2.955566, 8.28971, 12.027751], [1.472641, 6.150297, 10.692982], [4.398567, 8.77821, 9.563903], [2.929431, 6.61136, 8.19968], [2.930888, 9.238849, 7.073471], [4.37986, 7.042418, 5.680544], [4.379153, 0.806619, 15.904885], [4.379245, 3.435441, 17.048009], [2.92291, 1.237775, 18.373366], [2.927493, 3.864, 19.561338], [5.841102, 1.359987, 0.659204], [5.844581, 3.98555, 1.842888], [4.384654, 1.79027, 3.170802], [4.389461, 4.417845, 4.316989], [2.931428, 2.993553, 14.536374], [4.41142, 0.785727, 13.147022], [4.397614, 3.458955, 12.046302], [2.919285, 1.332249, 10.672874], [5.846385, 3.930695, 9.55154], [4.388658, 1.769752, 8.195709], [4.376514, 4.399607, 7.065802], [5.842093, 2.206305, 5.686407], [5.832006, 5.653497, 15.907152], [5.839664, 8.275926, 17.04987], [4.380279, 6.081494, 18.373964], [4.382995, 8.705296, 19.561351], [7.300192, 6.198569, 0.655704], [7.301224, 8.822834, 1.845938], [5.845642, 6.627675, 3.169563], [5.84335, 9.254986, 4.319338], [4.403719, 7.863553, 14.495625], [5.851549, 5.700608, 13.156142], [5.846222, 8.301122, 12.010894], [4.409518, 6.165794, 10.70528], [7.291061, 8.778526, 9.564952], [5.841066, 6.592111, 8.165774], [5.84308, 9.23801, 7.068981], [7.304002, 7.043133, 5.681944], [7.294324, 0.805941, 15.904974], [7.294768, 3.434439, 17.048454], [5.840739, 1.244631, 18.377405], [5.84204, 3.870928, 19.559596], [0.006721, 1.361028, 0.65825], [0.010495, 3.986765, 1.844085], [7.301421, 1.790879, 3.173533], [7.305082, 4.419064, 4.318116], [5.841634, 3.03712, 14.53819], [7.287905, 0.785407, 13.147016], [7.301716, 3.459641, 12.047524], [5.848384, 1.28139, 10.704283], [0.003643, 3.966072, 9.545641], [7.30263, 1.769892, 8.194924], [7.300024, 4.400058, 7.066447], [0.011417, 2.207693, 5.684819], [-0.001593, 5.638418, 15.910259], [0.003481, 8.265263, 17.037792], [7.300488, 6.080773, 18.375512], [7.301719, 8.70551, 19.560136], [1.466483, 6.198832, 0.660463], [1.467961, 8.822476, 1.841621], [0.011213, 6.630047, 3.171287], [0.012808, 9.258743, 4.322901], [7.280517, 7.862468, 14.495887], [0.037129, 5.633255, 13.166809], [-0.011102, 8.289239, 12.02836], [7.283196, 6.166807, 10.706463], [1.471007, 8.782959, 9.545807], [0.004322, 6.611093, 8.201722], [0.006406, 9.238147, 7.075533], [1.467277, 7.046657, 5.686434]]}, "relaxed_by_dft_angstrom": {"symbols": ["Au", "Au", "Au", "Au", "Au", "Au", "Au", "Au", "Au", "Au", "Au", "Au", "Au", "Au", "Au", "Au", "Au", "Au", "Au", "Au", "Au", "Au", "Au", "Au", "Au", "Au", "Au", "Au", "Au", "Au", "Au", "Au", "Au", "Au", "Au", "Au", "Au", "Au", "Au", "Au", "Au", "Au", "Au", "Au", "Au", "Au", "Au", "Au", "Au", "Au", "Au", "Au", "Au", "Au", "Au", "Au", "Au", "Au", "Tc", "Au", "Au", "Au", "Au", "Au", "Au", "Au", "Au", "Au", "Au", "Au", "Au", "Au", "Au", "Au", "Au", "Au", "Au", "Au", "Au", "Au", "Au", "Au", "Au", "Au", "Au", "Au", "Au", "Au", "Au", "Au", "Au", "Au", "Au", "Au", "Au", "Au"], "cell": [[8.748961, 0.0, 0.0], [0.0, 9.672341, 0.0], [-1.45816, 0.322411, 20.203903]], "positions": [[1.464745, 0.807834, 15.908201], [1.465126, 3.433658, 17.055326], [0.005447, 1.238338, 18.377404], [0.006146, 3.863627, 19.56294], [2.924066, 1.360588, 0.657733], [2.92542, 3.986076, 1.846208], [1.468561, 1.794575, 3.169434], [1.471422, 4.42657, 4.318177], [0.013081, 3.02303, 14.539326], [1.475309, 0.827744, 13.15998], [1.47321, 3.46329, 12.03027], [0.021664, 1.309384, 10.684075], [2.931698, 3.937606, 9.538884], [1.469201, 1.758206, 8.184826], [1.466722, 4.399201, 7.065438], [2.92799, 2.202317, 5.681284], [2.920164, 5.648178, 15.910243], [2.925526, 8.268424, 17.054504], [1.463889, 6.073823, 18.384338], [1.466747, 8.702784, 19.566345], [4.383891, 6.19544, 0.658069], [4.385545, 8.823128, 1.844184], [2.927922, 6.633281, 3.166208], [2.927165, 9.260155, 4.313717], [1.468754, 7.858789, 14.54516], [2.921349, 5.656568, 13.164164], [2.941088, 8.301544, 12.027312], [1.47041, 6.137185, 10.686988], [4.396132, 8.763849, 9.551349], [2.929136, 6.597825, 8.194883], [2.931036, 9.231468, 7.064568], [4.386539, 7.039975, 5.679606], [4.379224, 0.811069, 15.907858], [4.381162, 3.434774, 17.053372], [2.924495, 1.238588, 18.379079], [2.924048, 3.86346, 19.566355], [5.842941, 1.357935, 0.656392], [5.842744, 3.985351, 1.842424], [4.386066, 1.794485, 3.166418], [4.387689, 4.423182, 4.315733], [2.929293, 3.025422, 14.539298], [4.40372, 0.804932, 13.154022], [4.393772, 3.465736, 12.037441], [2.923047, 1.308675, 10.682997], [5.845003, 3.930454, 9.541623], [4.384416, 1.764177, 8.194301], [4.381371, 4.396809, 7.06385], [5.844467, 2.208471, 5.681178], [5.836669, 5.645625, 15.903164], [5.83798, 8.26883, 17.047933], [4.380611, 6.07286, 18.375706], [4.383375, 8.697086, 19.562124], [7.300619, 6.19134, 0.656919], [7.301775, 8.82097, 1.83963], [5.845288, 6.629902, 3.165922], [5.846503, 9.257553, 4.312769], [4.399309, 7.876841, 14.508244], [5.84948, 5.698924, 13.160205], [5.845839, 8.305739, 12.014299], [4.398489, 6.151229, 10.704126], [7.297167, 8.766062, 9.554149], [5.842473, 6.597382, 8.176381], [5.843005, 9.24353, 7.063109], [7.30212, 7.041204, 5.681587], [7.297768, 0.810349, 15.907647], [7.298287, 3.435468, 17.048097], [5.840029, 1.239475, 18.378581], [5.84175, 3.86525, 19.561538], [0.0087, 1.35861, 0.657797], [0.01115, 3.985873, 1.844991], [7.301169, 1.795924, 3.165604], [7.303627, 4.422403, 4.317194], [5.843653, 3.024403, 14.535824], [7.29326, 0.806112, 13.152696], [7.299314, 3.465337, 12.039225], [5.845047, 1.281601, 10.697879], [0.00742, 3.936969, 9.541039], [7.302353, 1.763332, 8.19606], [7.301987, 4.396771, 7.063927], [0.012014, 2.202831, 5.681616], [0.005067, 5.648962, 15.907165], [0.005325, 8.268397, 17.052995], [7.297857, 6.074111, 18.374169], [7.297527, 8.697551, 19.557676], [1.466059, 6.194755, 0.658497], [1.467074, 8.822199, 1.83871], [0.010618, 6.631435, 3.16845], [0.011677, 9.259651, 4.312969], [7.283052, 7.878768, 14.511391], [0.026223, 5.656032, 13.161694], [0.00219, 8.301922, 12.033269], [7.291349, 6.153956, 10.701532], [1.470045, 8.767781, 9.535296], [0.008479, 6.597004, 8.194386], [0.006578, 9.232411, 7.064533], [1.470365, 7.046909, 5.683844]]}}, {"cell": "Σ11(113) tilt boundary with one Tc", "site": "in place of one Au, 0.0 Å from site 4, with like sites only 2.86 Å apart, 12 neighbours at 2.86–2.95 Å and the next at 4.04, +2.8 µB", "energy_from_the_grain_eV": -0.002, "dft_version": "0.2.0", "k_mesh": [4, 4, 2], "energy_eV": -1255939.8728269627, "stress_GPa": [[1.5835, 0.0218, -0.0504], [0.0218, 1.1075, -0.073], [-0.0504, -0.073, 0.2357]], "total_site_moment_bohr_magnetons": 3.16, "start_made_by": "relaxation in the learned potential PET-OMat", "start_angstrom": {"symbols": ["Au", "Au", "Au", "Au", "Au", "Au", "Au", "Au", "Au", "Au", "Au", "Au", "Tc", "Au", "Au", "Au", "Au", "Au", "Au", "Au", "Au", "Au", "Au", "Au", "Au", "Au", "Au", "Au", "Au", "Au", "Au", "Au", "Au", "Au", "Au", "Au", "Au", "Au", "Au", "Au", "Au", "Au", "Au", "Au", "Au", "Au", "Au", "Au", "Au", "Au", "Au", "Au", "Au", "Au", "Au", "Au", "Au", "Au", "Au", "Au", "Au", "Au", "Au", "Au", "Au", "Au", "Au", "Au", "Au", "Au", "Au", "Au", "Au", "Au", "Au", "Au", "Au", "Au", "Au", "Au", "Au", "Au", "Au", "Au", "Au", "Au", "Au", "Au", "Au", "Au", "Au", "Au", "Au", "Au", "Au", "Au"], "cell": [[8.748961, 0.0, 0.0], [0.0, 9.672341, 0.0], [-1.45816, 0.322411, 20.203903]], "positions": [[1.462786, 0.804537, 15.901229], [1.462133, 3.432621, 17.053946], [0.01104, 1.241571, 18.377204], [0.007788, 3.867925, 19.565038], [2.924346, 1.36417, 0.66174], [2.926739, 3.990361, 1.850978], [1.463598, 1.799802, 3.16908], [1.466202, 4.430947, 4.327982], [0.014948, 3.022776, 14.525171], [1.470941, 0.824167, 13.15634], [1.491371, 3.462274, 11.999219], [-0.000132, 1.271358, 10.692271], [2.927232, 3.930249, 9.535246], [1.491037, 1.795428, 8.210369], [1.484241, 4.407789, 7.091892], [2.923871, 2.200616, 5.655299], [2.916335, 5.640692, 15.912206], [2.924312, 8.271354, 17.052568], [1.466521, 6.074986, 18.381629], [1.469374, 8.703496, 19.562872], [4.383743, 6.196898, 0.665187], [4.383246, 8.824411, 1.845358], [2.92801, 6.630195, 3.175863], [2.925767, 9.258013, 4.31852], [1.467646, 7.851957, 14.538588], [2.93603, 5.670899, 13.175304], [2.931051, 8.302842, 12.024111], [1.487702, 6.096387, 10.667556], [4.384547, 8.764114, 9.541345], [2.927631, 6.582581, 8.21139], [2.927093, 9.238664, 7.070735], [4.383403, 7.051209, 5.688635], [4.382335, 0.803368, 15.902275], [4.379898, 3.431743, 17.047355], [2.924454, 1.241965, 18.37613], [2.926411, 3.867138, 19.566185], [5.838454, 1.363581, 0.658769], [5.846138, 3.990886, 1.845695], [4.388074, 1.799951, 3.169906], [4.39323, 4.43078, 4.329841], [2.923737, 3.01699, 14.536647], [4.391698, 0.825207, 13.157003], [4.371803, 3.462871, 11.998479], [2.931158, 1.331398, 10.677886], [5.819588, 3.918794, 9.535984], [4.364029, 1.795348, 8.211323], [4.364434, 4.40852, 7.093726], [5.835638, 2.21952, 5.692366], [5.834288, 5.638084, 15.900084], [5.839339, 8.265226, 17.052908], [4.382174, 6.076513, 18.379871], [4.384485, 8.703493, 19.564235], [7.300924, 6.198638, 0.659754], [7.300584, 8.825789, 1.844255], [5.846471, 6.632828, 3.174334], [5.843672, 9.265237, 4.317417], [4.384841, 7.852533, 14.538469], [5.851374, 5.650249, 13.149298], [5.840547, 8.275544, 12.027169], [4.374854, 6.097015, 10.666634], [7.304221, 8.758108, 9.533294], [5.85815, 6.630298, 8.173822], [5.833096, 9.273399, 7.064241], [7.301296, 7.056136, 5.676927], [7.296442, 0.800395, 15.907289], [7.29645, 3.428115, 17.042759], [5.840652, 1.24059, 18.378417], [5.84259, 3.867913, 19.555328], [0.009383, 1.363185, 0.657699], [0.007369, 3.990631, 1.844511], [7.300479, 1.796697, 3.166261], [7.303986, 4.418353, 4.326797], [5.834255, 3.023026, 14.522244], [7.306374, 0.813212, 13.164572], [7.306366, 3.452034, 12.023846], [5.862753, 1.270699, 10.693183], [0.036885, 3.918796, 9.535249], [7.301835, 1.776893, 8.196436], [7.298174, 4.414549, 7.071868], [0.012503, 2.220189, 5.692087], [-0.00083, 5.63828, 15.901386], [0.009211, 8.265951, 17.052506], [7.299446, 6.075187, 18.374904], [7.301836, 8.704093, 19.561289], [1.467547, 6.197663, 0.662039], [1.467761, 8.824475, 1.844203], [0.011089, 6.632839, 3.173258], [0.008699, 9.265214, 4.317763], [7.300658, 7.853725, 14.536215], [0.020377, 5.650181, 13.151008], [0.021608, 8.274749, 12.026954], [7.306471, 6.116491, 10.67019], [1.475196, 8.764113, 9.54126], [-0.001442, 6.629948, 8.174012], [0.020706, 9.273278, 7.064715], [1.469521, 7.051705, 5.68865]]}, "relaxed_by_dft_angstrom": {"symbols": ["Au", "Au", "Au", "Au", "Au", "Au", "Au", "Au", "Au", "Au", "Au", "Au", "Tc", "Au", "Au", "Au", "Au", "Au", "Au", "Au", "Au", "Au", "Au", "Au", "Au", "Au", "Au", "Au", "Au", "Au", "Au", "Au", "Au", "Au", "Au", "Au", "Au", "Au", "Au", "Au", "Au", "Au", "Au", "Au", "Au", "Au", "Au", "Au", "Au", "Au", "Au", "Au", "Au", "Au", "Au", "Au", "Au", "Au", "Au", "Au", "Au", "Au", "Au", "Au", "Au", "Au", "Au", "Au", "Au", "Au", "Au", "Au", "Au", "Au", "Au", "Au", "Au", "Au", "Au", "Au", "Au", "Au", "Au", "Au", "Au", "Au", "Au", "Au", "Au", "Au", "Au", "Au", "Au", "Au", "Au", "Au"], "cell": [[8.748961, 0.0, 0.0], [0.0, 9.672341, 0.0], [-1.45816, 0.322411, 20.203903]], "positions": [[1.463946, 0.803576, 15.902678], [1.465163, 3.431316, 17.053941], [0.008727, 1.240249, 18.377598], [0.008186, 3.866838, 19.567691], [2.924609, 1.363755, 0.659551], [2.927046, 3.992888, 1.846323], [1.467143, 1.801265, 3.167996], [1.467651, 4.431931, 4.317278], [0.0137, 3.02863, 14.535646], [1.47213, 0.834055, 13.155514], [1.482625, 3.471663, 11.997855], [0.00401, 1.289064, 10.688805], [2.92901, 3.9363, 9.517975], [1.480607, 1.775678, 8.209588], [1.477749, 4.393128, 7.075654], [2.927425, 2.198111, 5.66702], [2.922657, 5.640529, 15.912359], [2.925245, 8.269693, 17.054094], [1.464959, 6.075045, 18.379067], [1.466825, 8.704526, 19.561804], [4.382618, 6.200332, 0.657642], [4.383406, 8.828391, 1.843445], [2.927311, 6.637607, 3.164738], [2.927585, 9.260982, 4.32034], [1.469818, 7.858259, 14.540899], [2.932296, 5.663554, 13.175019], [2.929268, 8.301454, 12.032507], [1.482905, 6.111518, 10.678529], [4.383287, 8.760347, 9.544364], [2.927101, 6.575348, 8.201885], [2.926275, 9.23016, 7.072849], [4.384747, 7.041856, 5.684073], [4.382731, 0.804305, 15.903403], [4.38002, 3.432325, 17.051052], [2.924092, 1.240071, 18.377213], [2.923798, 3.865901, 19.56475], [5.84129, 1.362668, 0.6594], [5.843047, 3.990041, 1.842781], [4.3857, 1.800498, 3.168736], [4.389921, 4.431355, 4.318492], [2.924851, 3.017723, 14.534363], [4.390308, 0.832853, 13.156922], [4.37512, 3.472278, 12.002407], [2.930283, 1.321481, 10.681149], [5.832617, 3.927678, 9.533739], [4.372408, 1.777804, 8.207679], [4.379068, 4.395024, 7.077872], [5.841747, 2.204802, 5.687078], [5.837656, 5.639869, 15.906277], [5.839978, 8.266719, 17.052359], [4.381997, 6.07655, 18.382961], [4.383889, 8.703813, 19.565031], [7.301186, 6.196267, 0.661809], [7.299738, 8.824795, 1.846115], [5.843428, 6.636486, 3.16875], [5.842966, 9.263935, 4.318155], [4.384653, 7.858213, 14.53829], [5.848082, 5.661604, 13.158675], [5.845667, 8.297863, 12.033397], [4.377839, 6.112672, 10.677963], [7.303016, 8.762787, 9.535828], [5.851893, 6.608139, 8.183304], [5.836242, 9.243305, 7.065717], [7.302368, 7.042618, 5.677534], [7.297355, 0.806001, 15.908661], [7.298433, 3.430553, 17.058521], [5.837792, 1.239811, 18.37756], [5.83941, 3.86564, 19.561242], [0.008626, 1.359813, 0.65707], [0.00873, 3.987868, 1.841788], [7.301694, 1.796187, 3.166763], [7.303587, 4.420854, 4.316331], [5.839787, 3.027721, 14.536088], [7.305526, 0.83255, 13.164447], [7.305249, 3.466262, 12.029793], [5.853534, 1.289497, 10.688533], [0.024679, 3.927086, 9.528361], [7.300806, 1.760429, 8.189953], [7.301226, 4.398256, 7.060973], [0.014495, 2.204693, 5.686785], [0.004756, 5.639944, 15.905778], [0.008046, 8.268054, 17.054859], [7.297219, 6.075463, 18.377528], [7.297621, 8.703482, 19.563961], [1.466897, 6.200575, 0.655517], [1.469176, 8.827393, 1.843806], [0.010948, 6.636223, 3.168349], [0.012426, 9.26348, 4.317043], [7.302698, 7.861683, 14.539235], [0.016786, 5.662747, 13.157188], [0.015167, 8.298775, 12.031954], [7.304958, 6.131618, 10.681526], [1.473477, 8.759891, 9.542895], [0.004549, 6.607692, 8.18245], [0.015281, 9.243316, 7.06428], [1.47173, 7.041559, 5.682881]]}}, {"cell": "Σ11(113) tilt boundary with one Tc", "site": "in place of one Au, 0.0 Å from site 3, with like sites only 2.92 Å apart, 12 neighbours at 2.90–2.99 Å and the next at 4.13, +3.1 µB", "energy_from_the_grain_eV": 0.068, "dft_version": "0.2.0", "k_mesh": [4, 4, 2], "energy_eV": -1255939.8027300134, "stress_GPa": [[1.6134, 0.0209, -0.0436], [0.0209, 1.0403, -0.0788], [-0.0436, -0.0788, 0.143]], "total_site_moment_bohr_magnetons": 3.39, "start_made_by": "relaxation in the learned potential PET-OMat", "start_angstrom": {"symbols": ["Au", "Au", "Au", "Au", "Au", "Au", "Au", "Au", "Au", "Au", "Au", "Au", "Au", "Au", "Au", "Au", "Au", "Au", "Au", "Au", "Au", "Au", "Au", "Au", "Au", "Au", "Au", "Au", "Au", "Au", "Au", "Tc", "Au", "Au", "Au", "Au", "Au", "Au", "Au", "Au", "Au", "Au", "Au", "Au", "Au", "Au", "Au", "Au", "Au", "Au", "Au", "Au", "Au", "Au", "Au", "Au", "Au", "Au", "Au", "Au", "Au", "Au", "Au", "Au", "Au", "Au", "Au", "Au", "Au", "Au", "Au", "Au", "Au", "Au", "Au", "Au", "Au", "Au", "Au", "Au", "Au", "Au", "Au", "Au", "Au", "Au", "Au", "Au", "Au", "Au", "Au", "Au", "Au", "Au", "Au", "Au"], "cell": [[8.748961, 0.0, 0.0], [0.0, 9.672341, 0.0], [-1.45816, 0.322411, 20.203903]], "positions": [[1.46843, 0.819538, 15.908396], [1.464495, 3.446739, 17.055856], [0.010536, 1.246986, 18.37938], [0.009267, 3.869493, 19.56583], [2.923164, 1.362532, 0.660656], [2.928345, 3.984875, 1.847968], [1.476855, 1.766718, 3.17267], [1.463454, 4.388014, 4.313855], [0.00925, 3.036983, 14.543167], [1.47075, 0.8448, 13.16178], [1.472285, 3.477709, 12.030904], [0.01238, 1.298245, 10.682446], [2.928184, 3.934531, 9.531204], [1.474975, 1.738411, 8.185446], [1.454471, 4.368957, 7.064262], [2.926705, 2.200638, 5.679808], [2.917567, 5.658154, 15.905586], [2.927531, 8.281964, 17.054435], [1.467421, 6.083021, 18.383609], [1.467818, 8.704884, 19.560904], [4.38534, 6.195739, 0.667795], [4.385212, 8.830006, 1.821342], [2.938462, 6.622957, 3.201297], [2.954878, 9.230853, 4.321983], [1.469906, 7.872267, 14.538536], [2.93434, 5.680456, 13.156909], [2.927084, 8.3155, 12.032964], [1.4755, 6.142552, 10.672867], [4.385339, 8.777881, 9.557724], [2.935059, 6.595335, 8.155724], [2.947246, 9.211638, 7.055824], [4.381155, 7.063564, 5.681103], [4.383636, 0.820551, 15.906125], [4.380909, 3.446307, 17.053161], [2.927721, 1.249294, 18.38109], [2.926464, 3.870578, 19.565371], [5.844863, 1.36224, 0.661], [5.844224, 3.984729, 1.848306], [4.384786, 1.807232, 3.17232], [4.388549, 4.45602, 4.331703], [2.924326, 3.040553, 14.54012], [4.388021, 0.848518, 13.158164], [4.388722, 3.479796, 12.029024], [2.926372, 1.308502, 10.68265], [5.844389, 3.93398, 9.530435], [4.383128, 1.780629, 8.182613], [4.38106, 4.433696, 7.041623], [5.837887, 2.20096, 5.679033], [5.833526, 5.655411, 15.904309], [5.842425, 8.278213, 17.056722], [4.383525, 6.083198, 18.381218], [4.390147, 8.704407, 19.563188], [7.297174, 6.195623, 0.673648], [7.300058, 8.811872, 1.850129], [5.834531, 6.62397, 3.202152], [5.820212, 9.232255, 4.320751], [4.386112, 7.87703, 14.539224], [5.851055, 5.680496, 13.155313], [5.848647, 8.31431, 12.033649], [4.387722, 6.141737, 10.676847], [7.299134, 8.760501, 9.528856], [5.830458, 6.595046, 8.154913], [5.812057, 9.211145, 7.054672], [7.268813, 7.017194, 5.680119], [7.299683, 0.81578, 15.907088], [7.296029, 3.444155, 17.052203], [5.844703, 1.246549, 18.379444], [5.84234, 3.869151, 19.564887], [0.009785, 1.35331, 0.662452], [0.011116, 3.976776, 1.841094], [7.294572, 1.766663, 3.172617], [7.315022, 4.388646, 4.314203], [5.841041, 3.039315, 14.53824], [7.304546, 0.843803, 13.161234], [7.305015, 3.477435, 12.030537], [5.847837, 1.307553, 10.681828], [0.012007, 3.925937, 9.541126], [7.292002, 1.737037, 8.184881], [7.30785, 4.367166, 7.064723], [0.008253, 2.167746, 5.681945], [0.001761, 5.653978, 15.906308], [0.011436, 8.277397, 17.053121], [7.299106, 6.079938, 18.385738], [7.304071, 8.701597, 19.565821], [1.472616, 6.196087, 0.673178], [1.472353, 8.81218, 1.850504], [0.01255, 6.610806, 3.182489], [0.012284, 9.232197, 4.31725], [7.301197, 7.870212, 14.541401], [0.017613, 5.677896, 13.153938], [0.013352, 8.312294, 12.030804], [7.300891, 6.142687, 10.671204], [1.47088, 8.761134, 9.529727], [0.008808, 6.583038, 8.175435], [0.005382, 9.212092, 7.059119], [1.496124, 7.01712, 5.680822]]}, "relaxed_by_dft_angstrom": {"symbols": ["Au", "Au", "Au", "Au", "Au", "Au", "Au", "Au", "Au", "Au", "Au", "Au", "Au", "Au", "Au", "Au", "Au", "Au", "Au", "Au", "Au", "Au", "Au", "Au", "Au", "Au", "Au", "Au", "Au", "Au", "Au", "Tc", "Au", "Au", "Au", "Au", "Au", "Au", "Au", "Au", "Au", "Au", "Au", "Au", "Au", "Au", "Au", "Au", "Au", "Au", "Au", "Au", "Au", "Au", "Au", "Au", "Au", "Au", "Au", "Au", "Au", "Au", "Au", "Au", "Au", "Au", "Au", "Au", "Au", "Au", "Au", "Au", "Au", "Au", "Au", "Au", "Au", "Au", "Au", "Au", "Au", "Au", "Au", "Au", "Au", "Au", "Au", "Au", "Au", "Au", "Au", "Au", "Au", "Au", "Au", "Au"], "cell": [[8.748961, 0.0, 0.0], [0.0, 9.672341, 0.0], [-1.45816, 0.322411, 20.203903]], "positions": [[1.466882, 0.81991, 15.906735], [1.465249, 3.442127, 17.056941], [0.007568, 1.246262, 18.382589], [0.008031, 3.871464, 19.564285], [2.925054, 1.357517, 0.661697], [2.926395, 3.979373, 1.844183], [1.473161, 1.784847, 3.169473], [1.467571, 4.41123, 4.315013], [0.011239, 3.041385, 14.54242], [1.469402, 0.844146, 13.15853], [1.47089, 3.479791, 12.031769], [0.011835, 1.308843, 10.680676], [2.925619, 3.926157, 9.53318], [1.470699, 1.754375, 8.186552], [1.460327, 4.387184, 7.06042], [2.928309, 2.185491, 5.679251], [2.921685, 5.652673, 15.909396], [2.925789, 8.279277, 17.054358], [1.467128, 6.082827, 18.380615], [1.467755, 8.704155, 19.565535], [4.386923, 6.184389, 0.658191], [4.385935, 8.812998, 1.831833], [2.937595, 6.620157, 3.179057], [2.946642, 9.227531, 4.320802], [1.469578, 7.8788, 14.5413], [2.93176, 5.679488, 13.163745], [2.927998, 8.312403, 12.031849], [1.472415, 6.143867, 10.688584], [4.384406, 8.760599, 9.548445], [2.930198, 6.590686, 8.17578], [2.941349, 9.206948, 7.057535], [4.384447, 6.993723, 5.682353], [4.383414, 0.819511, 15.90708], [4.383575, 3.441361, 17.057099], [2.923747, 1.242918, 18.379404], [2.925219, 3.86313, 19.562307], [5.844182, 1.356442, 0.657449], [5.845708, 3.978175, 1.843571], [4.387339, 1.782279, 3.166235], [4.388658, 4.419143, 4.320147], [2.926905, 3.036791, 14.541118], [4.387909, 0.840838, 13.16023], [4.38772, 3.473863, 12.034331], [2.926639, 1.302011, 10.687078], [5.843794, 3.926926, 9.533881], [4.382812, 1.756145, 8.18972], [4.381581, 4.400337, 7.051791], [5.842353, 2.186381, 5.680596], [5.835738, 5.654308, 15.904354], [5.841164, 8.282528, 17.053051], [4.383543, 6.081841, 18.377656], [4.384719, 8.704713, 19.563003], [7.29871, 6.199663, 0.655293], [7.302651, 8.820989, 1.844625], [5.838458, 6.619021, 3.182684], [5.829689, 9.226968, 4.319134], [4.385212, 7.874695, 14.540098], [5.850386, 5.680115, 13.159305], [5.844557, 8.313424, 12.030389], [4.38443, 6.12808, 10.687055], [7.302047, 8.768775, 9.532252], [5.832687, 6.592683, 8.178936], [5.823319, 9.209175, 7.055864], [7.28535, 7.032114, 5.684034], [7.299383, 0.820991, 15.90524], [7.29863, 3.444405, 17.054738], [5.843879, 1.246367, 18.380309], [5.843079, 3.870235, 19.563513], [0.010445, 1.363669, 0.664101], [0.010576, 3.992236, 1.840692], [7.298154, 1.784701, 3.170216], [7.309623, 4.411332, 4.316059], [5.843758, 3.038899, 14.539644], [7.305044, 0.844885, 13.157129], [7.305436, 3.479109, 12.030764], [5.844456, 1.30253, 10.684], [0.010674, 3.940064, 9.537628], [7.297592, 1.755264, 8.187437], [7.30123, 4.388965, 7.061275], [0.010717, 2.190086, 5.680363], [0.007646, 5.656287, 15.910944], [0.009723, 8.28325, 17.053691], [7.297725, 6.084511, 18.371693], [7.301077, 8.704919, 19.563005], [1.47129, 6.198941, 0.655338], [1.46889, 8.819333, 1.846267], [0.011169, 6.626178, 3.163654], [0.013047, 9.253058, 4.313857], [7.301664, 7.877953, 14.541291], [0.016468, 5.679197, 13.165971], [0.011538, 8.312906, 12.032582], [7.299988, 6.144198, 10.688068], [1.467195, 8.768844, 9.533528], [0.009127, 6.595719, 8.192013], [0.0088, 9.230279, 7.060251], [1.484206, 7.030329, 5.677913]]}}, {"cell": "clean Σ5(100) twist boundary", "k_mesh": [4, 4, 2], "energy_eV": -1316346.947718376, "stress_GPa": [[1.8846, -0.038, -0.0541], [-0.038, 1.7833, 0.018], [-0.0541, 0.018, 0.1908]], "total_site_moment_bohr_magnetons": 0.0, "start_made_by": "relaxation in the learned potential PET-OMat", "start_angstrom": {"symbols": ["Au", "Au", "Au", "Au", "Au", "Au", "Au", "Au", "Au", "Au", "Au", "Au", "Au", "Au", "Au", "Au", "Au", "Au", "Au", "Au", "Au", "Au", "Au", "Au", "Au", "Au", "Au", "Au", "Au", "Au", "Au", "Au", "Au", "Au", "Au", "Au", "Au", "Au", "Au", "Au", "Au", "Au", "Au", "Au", "Au", "Au", "Au", "Au", "Au", "Au", "Au", "Au", "Au", "Au", "Au", "Au", "Au", "Au", "Au", "Au", "Au", "Au", "Au", "Au", "Au", "Au", "Au", "Au", "Au", "Au", "Au", "Au", "Au", "Au", "Au", "Au", "Au", "Au", "Au", "Au", "Au", "Au", "Au", "Au", "Au", "Au", "Au", "Au", "Au", "Au", "Au", "Au", "Au", "Au", "Au", "Au", "Au", "Au", "Au", "Au"], "cell": [[8.748961, -2.91632, 0.0], [2.91632, 8.748961, 0.0], [1.749792, -0.583264, 21.268301]], "positions": [[10.52832, 2.248546, 17.20622], [4.685574, 2.324675, 16.860195], [4.673985, 5.31329, 17.206249], [7.675675, 2.337467, 17.205697], [10.43812, -0.601266, 17.205359], [11.928068, 3.802462, 19.191777], [6.127068, 3.735578, 19.197805], [9.05504, 0.870618, 19.289798], [3.24663, 0.924336, 19.188972], [3.276237, 3.7679, 19.193999], [0.018773, 0.001207, 0.010574], [10.527249, -0.582976, 21.277035], [10.520151, 2.338549, 21.267928], [2.93247, 2.913242, 0.02152], [2.925372, 5.834768, 0.012413], [1.524553, 1.449329, 2.097671], [10.176384, 1.483891, 2.09545], [10.205991, 4.327455, 2.100476], [4.397581, 4.381173, 1.99965], [7.325553, 1.516214, 2.091643], [2.9243, 3.003246, 4.083229], [3.014501, 5.853057, 4.08409], [5.776946, 2.914324, 4.083752], [8.778636, -0.061499, 4.0832], [8.767047, 2.927117, 4.429254], [2.695462, 1.97962, 14.71824], [10.855504, 3.252784, 14.71735], [4.333188, 4.31359, 14.71738], [6.668658, 2.67314, 14.717902], [9.053063, 0.868845, 15.063404], [4.685056, 2.32728, 12.633801], [4.145741, 6.396571, 12.731822], [9.364015, -1.114792, 12.734627], [8.74641, 2.862464, 12.725794], [11.046468, 1.177823, 12.729601], [9.642631, -3.206745, 10.644724], [9.058894, 0.871101, 10.633778], [2.635133, 2.047729, 10.646564], [10.817488, 3.204062, 10.642885], [4.393726, 4.380691, 10.655671], [8.767564, 2.924512, 8.655648], [2.406153, 4.073968, 8.559848], [4.706211, 2.389328, 8.563655], [4.088606, 6.366584, 8.554822], [9.30688, -1.14478, 8.557627], [10.757159, 3.272172, 6.571209], [4.399557, 4.382946, 6.226045], [6.783963, 2.578652, 6.571547], [9.119432, 0.938202, 6.572069], [2.597117, 1.999008, 6.572098], [4.695679, -0.667775, 17.20622], [10.518215, 5.240995, 16.860195], [7.590305, -0.519351, 17.206249], [1.843034, -0.578853, 17.205697], [7.521799, 5.231375, 17.205359], [6.095427, 0.886142, 19.191777], [9.043388, -2.097063, 19.197805], [6.138719, 6.703259, 19.289798], [9.079271, 3.840657, 19.188972], [9.108878, 6.684221, 19.193999], [5.851414, 2.917528, 0.010574], [7.610928, 5.249665, 21.277035], [4.68751, -0.577771, 21.267928], [8.765111, 5.829563, 0.02152], [5.841692, 0.002127, 0.012413], [7.357194, 4.36565, 2.097671], [4.343743, -1.432429, 2.09545], [4.37335, 1.411135, 2.100476], [7.313901, -1.451468, 1.99965], [4.409232, 7.348855, 2.091643], [8.756941, 5.919566, 4.083229], [5.930821, 0.020416, 4.08409], [11.609587, 5.830644, 4.083752], [5.862316, 5.771142, 4.0832], [2.934406, 0.010796, 4.429254], [8.528103, 4.89594, 14.71824], [5.022863, 0.336463, 14.71735], [7.249509, -1.519051, 14.71738], [9.584978, -3.159501, 14.717902], [6.136743, 6.701486, 15.063404], [10.517697, 5.2436, 12.633801], [7.062061, 0.56393, 12.731822], [6.447695, 4.717849, 12.734627], [2.913769, -0.053857, 12.725794], [5.213827, -1.738497, 12.729601], [6.72631, 2.625896, 10.644724], [6.142574, 6.703742, 10.633778], [8.467774, 4.96405, 10.646564], [4.984847, 0.287742, 10.642885], [7.310047, -1.45195, 10.655671], [2.934923, 0.008191, 8.655648], [5.322473, -1.758673, 8.559848], [10.538852, 5.305648, 8.563655], [7.004926, 0.533943, 8.554822], [6.39056, 4.687861, 8.557627], [4.924518, 0.355851, 6.571209], [7.315878, -1.449695, 6.226045], [3.867642, 8.411293, 6.571547], [6.203112, 6.770843, 6.572069], [8.429758, 4.915328, 6.572098]]}, "relaxed_by_dft_angstrom": {"symbols": ["Au", "Au", "Au", "Au", "Au", "Au", "Au", "Au", "Au", "Au", "Au", "Au", "Au", "Au", "Au", "Au", "Au", "Au", "Au", "Au", "Au", "Au", "Au", "Au", "Au", "Au", "Au", "Au", "Au", "Au", "Au", "Au", "Au", "Au", "Au", "Au", "Au", "Au", "Au", "Au", "Au", "Au", "Au", "Au", "Au", "Au", "Au", "Au", "Au", "Au", "Au", "Au", "Au", "Au", "Au", "Au", "Au", "Au", "Au", "Au", "Au", "Au", "Au", "Au", "Au", "Au", "Au", "Au", "Au", "Au", "Au", "Au", "Au", "Au", "Au", "Au", "Au", "Au", "Au", "Au", "Au", "Au", "Au", "Au", "Au", "Au", "Au", "Au", "Au", "Au", "Au", "Au", "Au", "Au", "Au", "Au", "Au", "Au", "Au", "Au"], "cell": [[8.748961, -2.91632, 0.0], [2.91632, 8.748961, 0.0], [1.749792, -0.583264, 21.268301]], "positions": [[10.526207, 2.264002, 17.208182], [4.684093, 2.327112, 16.847706], [4.674184, 5.304876, 17.207951], [7.659124, 2.337966, 17.210229], [10.451172, -0.59909, 17.207412], [11.932421, 3.810074, 19.191038], [6.125629, 3.748337, 19.205041], [9.05925, 0.8701, 19.289341], [3.245659, 0.915497, 19.188831], [3.271506, 3.769402, 19.191925], [0.018774, 0.001207, 0.010574], [10.532606, -0.584734, 21.27878], [10.524332, 2.340078, 21.271041], [2.928289, 2.911713, 0.018408], [2.920015, 5.836526, 0.010669], [1.5202, 1.441717, 2.098411], [10.181115, 1.48239, 2.097524], [10.206961, 4.336295, 2.100617], [4.393371, 4.381691, 2.000107], [7.326992, 1.503454, 2.084407], [2.926414, 2.98779, 4.081267], [3.001449, 5.850881, 4.082037], [5.793497, 2.913825, 4.07922], [8.778437, -0.053084, 4.081498], [8.768527, 2.92468, 4.441743], [2.686326, 1.989192, 14.716188], [10.850295, 3.246172, 14.715649], [4.344153, 4.324686, 14.715418], [6.682198, 2.663608, 14.71337], [9.05571, 0.869907, 15.075893], [4.681378, 2.329391, 12.634258], [4.146825, 6.405272, 12.732562], [9.359488, -1.122446, 12.734768], [8.755216, 2.871808, 12.718558], [11.051153, 1.176186, 12.731675], [9.642631, -3.206745, 10.644724], [9.061322, 0.867369, 10.63689], [2.629792, 2.049537, 10.64482], [10.822828, 3.202255, 10.644629], [4.391299, 4.384423, 10.652558], [8.771243, 2.922401, 8.655191], [2.401467, 4.075605, 8.557774], [4.697404, 2.379983, 8.570891], [4.093133, 6.374237, 8.554681], [9.305796, -1.153481, 8.556887], [10.766295, 3.262599, 6.573261], [4.396911, 4.381885, 6.213555], [6.770423, 2.588183, 6.576078], [9.108468, 0.927105, 6.574031], [2.602325, 2.005619, 6.5738], [4.693566, -0.652319, 17.208182], [10.516734, 5.243432, 16.847706], [7.590505, -0.527765, 17.207951], [1.826484, -0.578354, 17.210229], [7.534852, 5.233551, 17.207412], [6.09978, 0.893754, 19.191038], [9.041949, -2.084303, 19.205041], [6.142929, 6.702741, 19.289341], [9.0783, 3.831817, 19.188831], [9.104147, 6.685722, 19.191925], [5.851414, 2.917528, 0.010574], [7.616285, 5.247906, 21.27878], [4.691691, -0.576242, 21.271041], [8.760929, 5.828033, 0.018408], [5.836336, 0.003885, 0.010669], [7.352841, 4.358038, 2.098411], [4.348474, -1.433931, 2.097524], [4.374321, 1.419974, 2.100617], [7.309692, -1.450949, 2.000107], [4.410671, 7.336095, 2.084407], [8.759055, 5.90411, 4.081267], [5.917769, 0.018241, 4.082037], [11.626137, 5.830146, 4.07922], [5.862116, 5.779556, 4.081498], [2.935887, 0.008359, 4.441743], [8.518966, 4.905513, 14.716188], [5.017655, 0.329852, 14.715649], [7.260473, -1.507954, 14.715418], [9.598518, -3.169032, 14.71337], [6.139389, 6.702547, 15.075893], [10.514018, 5.245711, 12.634258], [7.063145, 0.572632, 12.732562], [6.443167, 4.710195, 12.734768], [2.922576, -0.044512, 12.718558], [5.218513, -1.740134, 12.731675], [6.72631, 2.625896, 10.644724], [6.145001, 6.700009, 10.63689], [8.462433, 4.965857, 10.64482], [4.990188, 0.285934, 10.644629], [7.307619, -1.448218, 10.652558], [2.938603, 0.00608, 8.655191], [5.317788, -1.757035, 8.557774], [10.530045, 5.296304, 8.570891], [7.009453, 0.541597, 8.554681], [6.389475, 4.67916, 8.556887], [4.933654, 0.346279, 6.573261], [7.313232, -1.450756, 6.213555], [3.854103, 8.420824, 6.576078], [6.192147, 6.759746, 6.574031], [8.434966, 4.92194, 6.5738]]}}, {"cell": "Σ5(100) twist boundary with one Tc", "site": "in place of one Au, 0.0 Å from site 4, with like sites only 2.85 Å apart, 12 neighbours at 2.84–3.04 Å and the next at 4.07, +2.8 µB", "energy_from_the_grain_eV": -0.062, "dft_version": "0.2.0", "k_mesh": [4, 4, 2], "energy_eV": -1308591.7758095372, "stress_GPa": [[1.9244, -0.0471, -0.0319], [-0.0471, 1.8274, 0.0714], [-0.0319, 0.0714, 0.2744]], "total_site_moment_bohr_magnetons": 3.1, "start_made_by": "relaxation in the learned potential PET-OMat", "start_angstrom": {"symbols": ["Au", "Au", "Au", "Au", "Au", "Au", "Au", "Au", "Au", "Au", "Au", "Au", "Au", "Au", "Au", "Au", "Au", "Au", "Au", "Au", "Au", "Au", "Au", "Au", "Au", "Au", "Au", "Au", "Au", "Au", "Au", "Tc", "Au", "Au", "Au", "Au", "Au", "Au", "Au", "Au", "Au", "Au", "Au", "Au", "Au", "Au", "Au", "Au", "Au", "Au", "Au", "Au", "Au", "Au", "Au", "Au", "Au", "Au", "Au", "Au", "Au", "Au", "Au", "Au", "Au", "Au", "Au", "Au", "Au", "Au", "Au", "Au", "Au", "Au", "Au", "Au", "Au", "Au", "Au", "Au", "Au", "Au", "Au", "Au", "Au", "Au", "Au", "Au", "Au", "Au", "Au", "Au", "Au", "Au", "Au", "Au", "Au", "Au", "Au", "Au"], "cell": [[8.748961, -2.91632, 0.0], [2.91632, 8.748961, 0.0], [1.749792, -0.583264, 21.268301]], "positions": [[10.494284, 2.259192, 17.207764], [4.676649, 2.335284, 16.835845], [4.640558, 5.283273, 17.216836], [7.638603, 2.31294, 17.216124], [10.424369, -0.623742, 17.188423], [11.904751, 3.792591, 19.198985], [6.104993, 3.730793, 19.200942], [9.040123, 0.85347, 19.291908], [3.222307, 0.9005, 19.18174], [3.243285, 3.747641, 19.186703], [0.002038, -0.010373, 0.012216], [10.517652, -0.595147, 21.279357], [10.506254, 2.330133, 21.277211], [2.915472, 2.900482, 0.015486], [2.901164, 5.82287, 0.009008], [1.510943, 1.438897, 2.102473], [10.171939, 1.474732, 2.099881], [10.194175, 4.332547, 2.106207], [4.383907, 4.377619, 2.003288], [7.318901, 1.502077, 2.092817], [2.92399, 2.984345, 4.087054], [2.989385, 5.847084, 4.082541], [5.790152, 2.9169, 4.090824], [8.776871, -0.052526, 4.094591], [8.762208, 2.929258, 4.454997], [2.726109, 2.024823, 14.714061], [10.890818, 3.260002, 14.717214], [4.374673, 4.381066, 14.675723], [6.695426, 2.698723, 14.716298], [9.057982, 0.876407, 15.079892], [4.707651, 2.304823, 12.641495], [4.143412, 6.442009, 12.723804], [9.400514, -1.056718, 12.755774], [8.742886, 2.898703, 12.724417], [11.093693, 1.238584, 12.728689], [9.674278, -3.204154, 10.686147], [9.083951, 0.893363, 10.646845], [2.655077, 2.063354, 10.667002], [10.877637, 3.227334, 10.662931], [4.411674, 4.418855, 10.69591], [8.796732, 2.936202, 8.672955], [2.417157, 4.090141, 8.572705], [4.709371, 2.394066, 8.59738], [4.105329, 6.379331, 8.520501], [9.336784, -1.147178, 8.590158], [10.763987, 3.278069, 6.575087], [4.396639, 4.387563, 6.219233], [6.771872, 2.596172, 6.592955], [9.112613, 0.932812, 6.589255], [2.617159, 2.021659, 6.590808], [4.651747, -0.681826, 17.197966], [10.503457, 5.240411, 16.851558], [7.558353, -0.544957, 17.214821], [1.786871, -0.601387, 17.219642], [7.498907, 5.210795, 17.185648], [6.073642, 0.872934, 19.190266], [9.020014, -2.093528, 19.20748], [6.12372, 6.684405, 19.285793], [9.052076, 3.822828, 19.191323], [9.075991, 6.66879, 19.191923], [5.837242, 2.908892, 0.012847], [7.598902, 5.239993, 21.281266], [4.673086, -0.585162, 21.271022], [8.745991, 5.820695, 0.023731], [5.819663, -0.007117, 0.016447], [7.342515, 4.357927, 2.107629], [4.338743, -1.436149, 2.10361], [4.366834, 1.417624, 2.103186], [7.30233, -1.452508, 2.007831], [4.398992, 7.332364, 2.08393], [8.749832, 5.909551, 4.092731], [5.912097, 0.021967, 4.089052], [11.619276, 5.826338, 4.083043], [5.849064, 5.786225, 4.087255], [2.93477, 0.015018, 4.450334], [8.535567, 4.930275, 14.71359], [5.053693, 0.333107, 14.733502], [7.303195, -1.506653, 14.714489], [9.638561, -3.171096, 14.683999], [6.084093, 6.713675, 15.028764], [10.558874, 5.234769, 12.649207], [7.084908, 0.592853, 12.737832], [6.434381, 4.777629, 12.744936], [2.955397, -0.068512, 12.737105], [5.295864, -1.724437, 12.715396], [6.741659, 2.647083, 10.64985], [6.135359, 6.713393, 10.661058], [8.48485, 4.975746, 10.657927], [5.014805, 0.293593, 10.639247], [7.346551, -1.44074, 10.659436], [2.947909, 0.012055, 8.665042], [5.317653, -1.752951, 8.582204], [10.548729, 5.311711, 8.577816], [7.029285, 0.53955, 8.557316], [6.398099, 4.689644, 8.573012], [4.943141, 0.35361, 6.587832], [7.314951, -1.444646, 6.222109], [3.860439, 8.448967, 6.579657], [6.203566, 6.77043, 6.576856], [8.436273, 4.931736, 6.589387]]}, "relaxed_by_dft_angstrom": {"symbols": ["Au", "Au", "Au", "Au", "Au", "Au", "Au", "Au", "Au", "Au", "Au", "Au", "Au", "Au", "Au", "Au", "Au", "Au", "Au", "Au", "Au", "Au", "Au", "Au", "Au", "Au", "Au", "Au", "Au", "Au", "Au", "Tc", "Au", "Au", "Au", "Au", "Au", "Au", "Au", "Au", "Au", "Au", "Au", "Au", "Au", "Au", "Au", "Au", "Au", "Au", "Au", "Au", "Au", "Au", "Au", "Au", "Au", "Au", "Au", "Au", "Au", "Au", "Au", "Au", "Au", "Au", "Au", "Au", "Au", "Au", "Au", "Au", "Au", "Au", "Au", "Au", "Au", "Au", "Au", "Au", "Au", "Au", "Au", "Au", "Au", "Au", "Au", "Au", "Au", "Au", "Au", "Au", "Au", "Au", "Au", "Au", "Au", "Au", "Au", "Au"], "cell": [[8.748961, -2.91632, 0.0], [2.91632, 8.748961, 0.0], [1.749792, -0.583264, 21.268301]], "positions": [[10.51408, 2.258351, 17.20637], [4.677984, 2.331787, 16.851056], [4.658308, 5.29263, 17.221249], [7.650659, 2.321944, 17.220318], [10.424635, -0.622157, 17.199774], [11.910006, 3.794625, 19.204273], [6.106962, 3.73425, 19.20255], [9.041183, 0.858306, 19.291159], [3.226026, 0.903687, 19.189615], [3.246269, 3.752044, 19.190993], [0.000124, -0.009813, 0.014786], [10.512803, -0.594753, 21.278488], [10.504586, 2.328156, 21.279786], [2.91084, 2.903025, 0.018835], [2.901147, 5.823876, 0.013897], [1.508233, 1.436162, 2.101448], [10.169192, 1.474159, 2.099501], [10.191513, 4.328505, 2.108778], [4.381677, 4.374478, 2.003543], [7.313381, 1.499864, 2.090733], [2.91638, 2.983586, 4.086569], [2.995084, 5.843728, 4.082524], [5.78154, 2.908962, 4.087006], [8.770621, -0.05405, 4.085266], [8.762595, 2.928422, 4.445566], [2.71667, 2.024789, 14.718817], [10.865995, 3.259889, 14.709575], [4.362435, 4.373695, 14.697331], [6.694687, 2.697181, 14.723211], [9.05756, 0.876355, 15.086068], [4.710754, 2.330013, 12.641579], [4.148686, 6.437091, 12.73729], [9.388492, -1.081162, 12.744093], [8.756659, 2.882742, 12.725063], [11.088191, 1.214393, 12.726537], [9.669607, -3.203119, 10.668094], [9.085227, 0.887435, 10.638878], [2.654705, 2.063076, 10.656623], [10.859885, 3.226915, 10.663262], [4.408287, 4.416397, 10.677545], [8.790184, 2.936746, 8.661433], [2.41604, 4.091418, 8.564103], [4.712473, 2.394577, 8.581985], [4.107507, 6.381653, 8.539286], [9.327205, -1.141206, 8.569674], [10.769068, 3.281889, 6.573423], [4.397288, 4.386117, 6.219726], [6.775891, 2.595482, 6.582784], [9.122439, 0.937689, 6.574833], [2.618806, 2.014517, 6.587785], [4.666211, -0.671908, 17.205967], [10.508483, 5.239854, 16.845777], [7.562253, -0.540668, 17.213893], [1.804274, -0.597491, 17.22154], [7.517332, 5.218838, 17.197529], [6.080046, 0.878171, 19.19655], [9.019495, -2.09706, 19.207205], [6.127393, 6.689724, 19.292943], [9.061278, 3.821423, 19.195905], [9.080851, 6.671064, 19.195265], [5.83403, 2.909003, 0.012898], [7.596926, 5.237763, 21.280607], [4.673624, -0.584811, 21.27444], [8.743062, 5.82046, 0.026914], [5.820173, -0.007657, 0.015228], [7.337711, 4.356717, 2.106149], [4.333556, -1.438424, 2.104048], [4.362502, 1.415142, 2.100678], [7.300518, -1.458245, 2.005164], [4.396821, 7.329698, 2.084125], [8.75322, 5.906964, 4.087098], [5.90926, 0.015878, 4.085843], [11.622732, 5.822625, 4.084113], [5.851719, 5.780317, 4.089161], [2.937182, 0.012074, 4.451565], [8.532413, 4.92835, 14.712909], [5.047509, 0.346461, 14.735443], [7.287908, -1.501896, 14.712069], [9.627085, -3.165614, 14.704297], [6.113426, 6.713271, 15.041486], [10.552321, 5.251699, 12.644344], [7.081119, 0.590038, 12.738344], [6.44096, 4.748709, 12.740379], [2.940777, -0.045253, 12.74141], [5.25717, -1.717741, 12.72933], [6.745254, 2.64273, 10.64694], [6.146172, 6.715031, 10.66433], [8.484665, 4.978516, 10.657057], [5.007415, 0.299875, 10.645132], [7.333773, -1.436963, 10.659883], [2.950046, 0.012561, 8.665207], [5.329475, -1.747751, 8.571627], [10.547106, 5.313213, 8.574476], [7.029185, 0.548954, 8.558435], [6.404484, 4.693018, 8.570939], [4.947392, 0.349924, 6.586106], [7.322158, -1.445315, 6.215726], [3.865596, 8.437894, 6.579462], [6.207928, 6.767795, 6.577328], [8.437753, 4.93046, 6.582019]]}}, {"cell": "Σ5(100) twist boundary with one Tc", "site": "in place of one Au, 0.0 Å from site 5, 12 neighbours at 2.86–2.92 Å and the next at 4.11, +2.8 µB", "energy_from_the_grain_eV": 0.003, "dft_version": "0.2.0", "k_mesh": [4, 4, 2], "energy_eV": -1308591.7102909102, "stress_GPa": [[1.9339, -0.0292, -0.0397], [-0.0292, 1.8443, 0.0022], [-0.0397, 0.0022, 0.207]], "total_site_moment_bohr_magnetons": 3.11, "start_made_by": "relaxation in the learned potential PET-OMat", "start_angstrom": {"symbols": ["Au", "Au", "Au", "Au", "Au", "Au", "Au", "Au", "Au", "Au", "Au", "Au", "Au", "Au", "Au", "Au", "Au", "Au", "Au", "Au", "Au", "Au", "Au", "Au", "Au", "Au", "Au", "Au", "Au", "Au", "Au", "Au", "Au", "Au", "Au", "Au", "Au", "Au", "Au", "Au", "Au", "Au", "Au", "Au", "Au", "Au", "Au", "Au", "Au", "Au", "Au", "Au", "Au", "Au", "Au", "Au", "Au", "Au", "Au", "Au", "Au", "Au", "Au", "Au", "Au", "Au", "Au", "Au", "Au", "Au", "Au", "Au", "Au", "Au", "Au", "Au", "Au", "Au", "Au", "Au", "Tc", "Au", "Au", "Au", "Au", "Au", "Au", "Au", "Au", "Au", "Au", "Au", "Au", "Au", "Au", "Au", "Au", "Au", "Au", "Au"], "cell": [[8.748961, -2.91632, 0.0], [2.91632, 8.748961, 0.0], [1.749792, -0.583264, 21.268301]], "positions": [[10.550653, 2.252071, 17.196502], [4.682699, 2.328687, 16.844399], [4.690388, 5.301922, 17.209183], [7.666342, 2.326381, 17.206767], [10.455255, -0.598295, 17.209158], [11.947248, 3.80555, 19.187323], [6.136226, 3.738058, 19.211263], [9.068022, 0.867937, 19.292649], [3.254029, 0.912648, 19.192761], [3.284749, 3.764133, 19.196458], [0.026307, -0.000675, 0.013233], [10.539499, -0.588384, 21.27905], [10.536899, 2.336742, 21.274041], [2.936818, 2.905758, 0.031283], [2.931842, 5.830435, 0.011484], [1.52575, 1.437407, 2.103841], [10.186036, 1.478387, 2.104206], [10.218804, 4.333531, 2.09889], [4.403688, 4.377322, 2.008038], [7.332402, 1.49517, 2.087443], [2.930973, 2.983324, 4.088962], [3.007019, 5.84776, 4.085121], [5.799066, 2.903612, 4.086748], [8.783081, -0.053527, 4.091524], [8.768168, 2.92185, 4.451339], [2.672712, 1.962377, 14.714294], [10.796007, 3.272303, 14.697626], [4.291452, 4.343464, 14.717588], [6.680301, 2.71611, 14.719458], [9.052756, 0.87317, 15.077663], [4.676063, 2.343314, 12.64953], [4.06745, 6.446572, 12.718493], [9.324771, -1.182316, 12.718234], [8.770556, 2.956157, 12.698364], [11.004352, 1.131183, 12.749253], [9.616095, -3.203992, 10.664734], [9.052914, 0.879598, 10.649382], [2.626434, 2.045869, 10.662541], [10.805861, 3.241939, 10.665264], [4.36605, 4.399809, 10.668779], [8.768892, 2.937983, 8.664694], [2.386909, 4.089299, 8.580848], [4.691378, 2.398059, 8.58762], [4.084127, 6.383128, 8.562845], [9.310247, -1.145011, 8.571402], [10.763922, 3.255573, 6.574088], [4.392216, 4.384975, 6.222887], [6.761422, 2.607631, 6.594314], [9.095492, 0.929949, 6.587939], [2.603625, 2.016572, 6.589093], [4.697548, -0.658536, 17.204207], [10.516219, 5.242659, 16.891215], [7.586776, -0.526751, 17.20624], [1.838249, -0.569226, 17.201232], [7.534894, 5.214822, 17.202834], [6.10297, 0.887566, 19.196244], [9.048585, -2.085295, 19.202658], [6.15198, 6.6993, 19.293055], [9.090035, 3.818027, 19.183454], [9.105683, 6.677017, 19.18876], [5.861222, 2.910367, 0.013015], [7.628462, 5.237702, 21.281708], [4.699413, -0.583571, 21.274747], [8.768993, 5.821869, 0.015085], [5.840533, -0.004108, 0.011376], [7.362705, 4.348583, 2.104855], [4.353729, -1.443796, 2.10237], [4.381618, 1.412365, 2.108288], [7.315181, -1.453421, 2.003564], [4.420825, 7.328678, 2.089469], [8.770268, 5.894042, 4.082563], [5.919967, 0.008227, 4.090102], [11.634322, 5.827966, 4.080913], [5.872396, 5.769516, 4.095835], [2.942773, 0.00752, 4.4493], [8.518654, 4.960842, 14.693667], [5.046305, 0.337484, 14.717054], [7.286472, -1.505736, 14.699317], [9.573399, -3.194516, 14.700472], [6.133241, 6.710782, 15.077973], [10.501195, 5.26124, 12.639711], [7.092996, 0.646686, 12.750611], [6.373084, 4.760875, 12.753197], [2.973684, -0.068789, 12.736685], [5.280126, -1.750172, 12.710555], [6.717922, 2.657847, 10.659381], [6.136733, 6.715176, 10.647941], [8.48054, 4.989026, 10.661541], [4.999362, 0.301536, 10.657363], [7.311084, -1.456594, 10.670281], [2.93728, 0.014089, 8.669388], [5.31867, -1.739626, 8.566406], [10.531154, 5.318205, 8.52573], [7.008994, 0.555521, 8.575819], [6.392292, 4.698257, 8.583669], [4.939311, 0.362258, 6.583162], [7.314064, -1.445686, 6.216824], [3.867177, 8.42558, 6.576194], [6.193702, 6.766676, 6.585376], [8.423547, 4.927791, 6.578353]]}, "relaxed_by_dft_angstrom": {"symbols": ["Au", "Au", "Au", "Au", "Au", "Au", "Au", "Au", "Au", "Au", "Au", "Au", "Au", "Au", "Au", "Au", "Au", "Au", "Au", "Au", "Au", "Au", "Au", "Au", "Au", "Au", "Au", "Au", "Au", "Au", "Au", "Au", "Au", "Au", "Au", "Au", "Au", "Au", "Au", "Au", "Au", "Au", "Au", "Au", "Au", "Au", "Au", "Au", "Au", "Au", "Au", "Au", "Au", "Au", "Au", "Au", "Au", "Au", "Au", "Au", "Au", "Au", "Au", "Au", "Au", "Au", "Au", "Au", "Au", "Au", "Au", "Au", "Au", "Au", "Au", "Au", "Au", "Au", "Au", "Au", "Tc", "Au", "Au", "Au", "Au", "Au", "Au", "Au", "Au", "Au", "Au", "Au", "Au", "Au", "Au", "Au", "Au", "Au", "Au", "Au"], "cell": [[8.748961, -2.91632, 0.0], [2.91632, 8.748961, 0.0], [1.749792, -0.583264, 21.268301]], "positions": [[10.540953, 2.260418, 17.207778], [4.686623, 2.328537, 16.84075], [4.687417, 5.298321, 17.215839], [7.662149, 2.332004, 17.212235], [10.459519, -0.598835, 17.212556], [11.944515, 3.804774, 19.193783], [6.135659, 3.738548, 19.213646], [9.065407, 0.868102, 19.295452], [3.251967, 0.916026, 19.195677], [3.282073, 3.766665, 19.200757], [0.025738, -0.002405, 0.016223], [10.537135, -0.587759, 21.281901], [10.53211, 2.336781, 21.274677], [2.936068, 2.906645, 0.028225], [2.932826, 5.831627, 0.016102], [1.524318, 1.436963, 2.10388], [10.186643, 1.47786, 2.100002], [10.215525, 4.330602, 2.09832], [4.402621, 4.375673, 2.007262], [7.335205, 1.497037, 2.091783], [2.930306, 2.982816, 4.083369], [3.00288, 5.845545, 4.084663], [5.796101, 2.90215, 4.085624], [8.788708, -0.0576, 4.091833], [8.767951, 2.920174, 4.452059], [2.674052, 1.998098, 14.709948], [10.82703, 3.263317, 14.707494], [4.33128, 4.343462, 14.714457], [6.684014, 2.681441, 14.714242], [9.052927, 0.876526, 15.084453], [4.676374, 2.342852, 12.638299], [4.101337, 6.430713, 12.725815], [9.337737, -1.142992, 12.729928], [8.759884, 2.91995, 12.710984], [11.031144, 1.167699, 12.736473], [9.620685, -3.201438, 10.665491], [9.055713, 0.882039, 10.642696], [2.622165, 2.053621, 10.651439], [10.807089, 3.237255, 10.665293], [4.376113, 4.399363, 10.657237], [8.767062, 2.940793, 8.663801], [2.391866, 4.086929, 8.566693], [4.691164, 2.394163, 8.57564], [4.084176, 6.382599, 8.560431], [9.306446, -1.143715, 8.5641], [10.761747, 3.265298, 6.574444], [4.3903, 4.38416, 6.215746], [6.765734, 2.606978, 6.587954], [9.099644, 0.932811, 6.585171], [2.60106, 2.009319, 6.579003], [4.699635, -0.651459, 17.20833], [10.514898, 5.24579, 16.873178], [7.59491, -0.52991, 17.215964], [1.832796, -0.575839, 17.210795], [7.539093, 5.22619, 17.212201], [6.101875, 0.887515, 19.199864], [9.048602, -2.087423, 19.206691], [6.150777, 6.701351, 19.296418], [9.087048, 3.823406, 19.189933], [9.104696, 6.681409, 19.196819], [5.858579, 2.908382, 0.01669], [7.625443, 5.239499, 21.28455], [4.695429, -0.582096, 21.278475], [8.7692, 5.82276, 0.017725], [5.842014, -0.004307, 0.015993], [7.35991, 4.349631, 2.103145], [4.355694, -1.444596, 2.099995], [4.380384, 1.410261, 2.106917], [7.317964, -1.455888, 2.003961], [4.42028, 7.329987, 2.095068], [8.767211, 5.892868, 4.080629], [5.926, 0.006248, 4.084788], [11.629768, 5.823653, 4.082958], [5.869405, 5.768983, 4.091896], [2.945302, 0.004355, 4.443495], [8.515967, 4.930787, 14.704942], [5.011625, 0.335305, 14.711698], [7.260645, -1.498905, 14.709821], [9.583318, -3.168637, 14.708958], [6.132783, 6.710276, 15.084744], [10.507414, 5.262698, 12.66068], [7.068686, 0.60802, 12.737411], [6.412223, 4.738484, 12.741872], [2.935067, -0.047989, 12.727627], [5.246909, -1.73901, 12.722165], [6.720288, 2.648314, 10.651273], [6.138175, 6.713593, 10.643466], [8.477682, 4.989814, 10.6657], [4.988372, 0.298838, 10.648758], [7.31218, -1.451512, 10.671726], [2.9354, 0.013782, 8.661389], [5.317753, -1.739804, 8.564279], [10.530482, 5.314953, 8.547352], [7.00874, 0.55668, 8.568061], [6.38623, 4.696508, 8.570664], [4.942559, 0.363032, 6.575663], [7.316343, -1.449384, 6.217081], [3.865299, 8.422773, 6.575865], [6.196128, 6.768295, 6.580097], [8.425959, 4.932201, 6.578958]]}}, {"cell": "Σ5(100) twist boundary with one Tc", "site": "in place of one Au, 0.0 Å from site 1, with like sites only 2.70 Å apart, 10 neighbours at 2.66–2.95 Å and the next at 3.67, +2.8 µB", "energy_from_the_grain_eV": 0.102, "dft_version": "0.2.0", "k_mesh": [4, 4, 2], "energy_eV": -1308591.611181916, "stress_GPa": [[1.8818, -0.0286, -0.0175], [-0.0286, 1.82, 0.0267], [-0.0175, 0.0267, 0.2453]], "total_site_moment_bohr_magnetons": 3.04, "start_made_by": "relaxation in the learned potential PET-OMat", "start_angstrom": {"symbols": ["Au", "Au", "Au", "Au", "Au", "Au", "Au", "Au", "Au", "Au", "Au", "Au", "Au", "Au", "Au", "Au", "Au", "Au", "Au", "Au", "Au", "Au", "Au", "Au", "Au", "Au", "Au", "Au", "Au", "Au", "Au", "Au", "Au", "Au", "Au", "Au", "Au", "Au", "Au", "Au", "Au", "Au", "Au", "Au", "Au", "Au", "Au", "Tc", "Au", "Au", "Au", "Au", "Au", "Au", "Au", "Au", "Au", "Au", "Au", "Au", "Au", "Au", "Au", "Au", "Au", "Au", "Au", "Au", "Au", "Au", "Au", "Au", "Au", "Au", "Au", "Au", "Au", "Au", "Au", "Au", "Au", "Au", "Au", "Au", "Au", "Au", "Au", "Au", "Au", "Au", "Au", "Au", "Au", "Au", "Au", "Au", "Au", "Au", "Au", "Au"], "cell": [[8.748961, -2.91632, 0.0], [2.91632, 8.748961, 0.0], [1.749792, -0.583264, 21.268301]], "positions": [[10.550216, 2.249229, 17.206402], [4.682957, 2.32511, 16.849324], [4.698795, 5.288526, 17.218957], [7.671326, 2.321718, 17.210219], [10.468947, -0.616566, 17.221677], [11.954171, 3.79221, 19.200124], [6.155627, 3.725287, 19.212926], [9.086373, 0.855212, 19.298323], [3.276223, 0.891509, 19.193004], [3.295729, 3.750207, 19.198124], [0.057007, -0.025011, 0.025436], [10.575962, -0.608366, 21.291611], [10.558908, 2.313207, 21.284849], [2.969049, 2.887003, 0.023918], [2.961003, 5.808957, 0.009559], [1.575827, 1.406346, 2.098862], [10.230998, 1.455794, 2.111526], [10.247866, 4.29437, 2.097249], [4.449812, 4.350376, 2.015062], [7.386603, 1.473058, 2.115014], [3.007885, 2.952716, 4.068752], [3.037577, 5.81543, 4.099626], [5.838243, 2.852205, 4.165695], [8.892756, -0.111214, 4.120231], [8.710661, 2.903604, 4.502657], [2.661105, 2.022646, 14.708813], [10.824484, 3.268445, 14.717795], [4.319812, 4.351841, 14.716195], [6.663706, 2.689156, 14.723259], [9.044091, 0.87693, 15.082843], [4.649944, 2.361077, 12.635782], [4.124797, 6.438352, 12.733294], [9.326156, -1.09878, 12.734026], [8.729693, 2.896521, 12.719597], [11.025127, 1.206711, 12.726965], [9.612726, -3.175801, 10.641147], [9.019784, 0.899097, 10.640913], [2.596592, 2.089562, 10.634135], [10.786488, 3.234206, 10.642682], [4.361414, 4.418049, 10.64538], [8.726537, 2.959647, 8.652342], [2.34298, 4.10917, 8.545433], [4.652087, 2.427897, 8.540677], [4.055488, 6.399597, 8.560892], [9.252834, -1.117528, 8.575817], [10.74927, 3.272113, 6.563023], [4.417562, 4.353318, 6.241773], [6.741442, 2.664975, 6.649848], [8.966879, 0.972207, 6.588864], [2.475272, 2.046805, 6.552789], [4.718911, -0.666429, 17.20449], [10.516524, 5.240916, 16.851588], [7.618438, -0.548089, 17.219936], [1.837497, -0.59492, 17.210302], [7.55354, 5.220068, 17.217386], [6.129663, 0.871216, 19.200009], [9.073726, -2.10488, 19.223939], [6.169557, 6.689882, 19.293246], [9.104329, 3.810076, 19.194967], [9.131549, 6.668058, 19.200483], [5.891889, 2.891052, 0.02445], [7.656424, 5.226641, 21.288289], [4.733649, -0.604028, 21.280804], [8.793943, 5.805646, 0.033906], [5.881072, -0.024297, 0.026968], [7.383503, 4.324496, 2.113251], [4.39182, -1.45347, 2.127433], [4.445894, 1.391748, 2.106477], [7.360288, -1.467746, 2.015547], [4.463021, 7.286188, 2.095458], [8.823704, 5.869874, 4.067642], [6.010747, -0.016798, 4.114657], [11.668358, 5.782127, 4.064567], [5.924389, 5.731861, 4.118994], [2.943134, -0.006483, 4.433684], [8.499694, 4.930866, 14.708098], [4.983496, 0.354959, 14.716405], [7.229599, -1.482584, 14.716983], [9.581469, -3.141651, 14.724453], [6.131078, 6.709642, 15.076511], [10.492605, 5.272983, 12.634112], [7.029959, 0.600851, 12.734239], [6.416571, 4.74101, 12.732792], [2.893848, -0.013939, 12.709855], [5.189784, -1.707138, 12.7251], [6.68974, 2.66706, 10.66071], [6.116687, 6.729109, 10.613843], [8.428247, 5.005927, 10.640647], [4.952125, 0.327149, 10.63781], [7.263807, -1.411809, 10.642121], [2.916107, 0.054545, 8.641564], [5.286774, -1.70425, 8.529312], [10.476124, 5.31855, 8.566893], [6.942283, 0.611081, 8.537503], [6.360007, 4.704551, 8.520451], [4.915557, 0.479548, 6.517507], [7.300184, -1.488724, 6.232541], [3.809061, 8.438252, 6.59874], [6.160487, 6.845866, 6.570395], [8.362649, 4.940101, 6.547872]]}, "relaxed_by_dft_angstrom": {"symbols": ["Au", "Au", "Au", "Au", "Au", "Au", "Au", "Au", "Au", "Au", "Au", "Au", "Au", "Au", "Au", "Au", "Au", "Au", "Au", "Au", "Au", "Au", "Au", "Au", "Au", "Au", "Au", "Au", "Au", "Au", "Au", "Au", "Au", "Au", "Au", "Au", "Au", "Au", "Au", "Au", "Au", "Au", "Au", "Au", "Au", "Au", "Au", "Tc", "Au", "Au", "Au", "Au", "Au", "Au", "Au", "Au", "Au", "Au", "Au", "Au", "Au", "Au", "Au", "Au", "Au", "Au", "Au", "Au", "Au", "Au", "Au", "Au", "Au", "Au", "Au", "Au", "Au", "Au", "Au", "Au", "Au", "Au", "Au", "Au", "Au", "Au", "Au", "Au", "Au", "Au", "Au", "Au", "Au", "Au", "Au", "Au", "Au", "Au", "Au", "Au"], "cell": [[8.748961, -2.91632, 0.0], [2.91632, 8.748961, 0.0], [1.749792, -0.583264, 21.268301]], "positions": [[10.556067, 2.248498, 17.208526], [4.687831, 2.328002, 16.848208], [4.704714, 5.287216, 17.219271], [7.67569, 2.323935, 17.208538], [10.470595, -0.617354, 17.222211], [11.958152, 3.793053, 19.195972], [6.156644, 3.725599, 19.212949], [9.084754, 0.857517, 19.296103], [3.278157, 0.894753, 19.191394], [3.298266, 3.750408, 19.197535], [0.054144, -0.017115, 0.020407], [10.564531, -0.604618, 21.286594], [10.557737, 2.317207, 21.277356], [2.959382, 2.890121, 0.02076], [2.954778, 5.818925, 0.007327], [1.554658, 1.420354, 2.10271], [10.218366, 1.463043, 2.102493], [10.245416, 4.308359, 2.097408], [4.425838, 4.366748, 1.999868], [7.364626, 1.482698, 2.097427], [2.965475, 2.966601, 4.07729], [3.033242, 5.824293, 4.097134], [5.810423, 2.892607, 4.097876], [8.833536, -0.084708, 4.102372], [8.748381, 2.908285, 4.458495], [2.663968, 2.022595, 14.712977], [10.823581, 3.268573, 14.72096], [4.31612, 4.353637, 14.718361], [6.665196, 2.689842, 14.722927], [9.048176, 0.878924, 15.08551], [4.65374, 2.359072, 12.63966], [4.122022, 6.43717, 12.739559], [9.325482, -1.094935, 12.744756], [8.727863, 2.895773, 12.722077], [11.025431, 1.206809, 12.728615], [9.612583, -3.175035, 10.65151], [9.029519, 0.894264, 10.643232], [2.601007, 2.081434, 10.645596], [10.787888, 3.232887, 10.64336], [4.361766, 4.414027, 10.653038], [8.722456, 2.946229, 8.651766], [2.367093, 4.102925, 8.553856], [4.680216, 2.413324, 8.547785], [4.057464, 6.400191, 8.566926], [9.270334, -1.120742, 8.569443], [10.748113, 3.291058, 6.567059], [4.411547, 4.361935, 6.236419], [6.757603, 2.605984, 6.569201], [9.041653, 0.966436, 6.580977], [2.547243, 2.02557, 6.572596], [4.725657, -0.66531, 17.206144], [10.519873, 5.24329, 16.849632], [7.622198, -0.544773, 17.220292], [1.845066, -0.595013, 17.212276], [7.55625, 5.218417, 17.218961], [6.130233, 0.873243, 19.197349], [9.073334, -2.104969, 19.217808], [6.171019, 6.687993, 19.291876], [9.108131, 3.809962, 19.192904], [9.132717, 6.667227, 19.197776], [5.884341, 2.897691, 0.020399], [7.652784, 5.229933, 21.284591], [4.722494, -0.601308, 21.275671], [8.794993, 5.808947, 0.026578], [5.87169, -0.0194, 0.019088], [7.386248, 4.337507, 2.102555], [4.385925, -1.449666, 2.114964], [4.411939, 1.396942, 2.095006], [7.343882, -1.465812, 2.012705], [4.452426, 7.307182, 2.095026], [8.808979, 5.887234, 4.077596], [5.962232, 0.01047, 4.106114], [11.658054, 5.79817, 4.074755], [5.908391, 5.755984, 4.100202], [2.948056, -0.00123, 4.447389], [8.500013, 4.930865, 14.710291], [4.987162, 0.357333, 14.719381], [7.226386, -1.480215, 14.720858], [9.580756, -3.139539, 14.730551], [6.134416, 6.715128, 15.083627], [10.494694, 5.269153, 12.643508], [7.031308, 0.600889, 12.736341], [6.413294, 4.738399, 12.739489], [2.890203, -0.013293, 12.723585], [5.18723, -1.71091, 12.732589], [6.691089, 2.657615, 10.656618], [6.114113, 6.725338, 10.635348], [8.432593, 4.993076, 10.65073], [4.952894, 0.316185, 10.648729], [7.271928, -1.423366, 10.660055], [2.91387, 0.037899, 8.658598], [5.283928, -1.733394, 8.557947], [10.48959, 5.324238, 8.569964], [6.967641, 0.579486, 8.555778], [6.35942, 4.690294, 8.531257], [4.926948, 0.396034, 6.5634], [7.306569, -1.4617, 6.227578], [3.826218, 8.441645, 6.594047], [6.155417, 6.801632, 6.57987], [8.376243, 4.923914, 6.556152]]}}, {"cell": "Σ5(100) twist boundary with one Tc", "site": "interstitial, 11 neighbours at 2.65–3.01 Å and the next at 4.00, +2.5 µB", "energy_from_the_grain_eV": 0.698, "dft_version": "0.2.0", "k_mesh": [4, 4, 2], "energy_eV": -1321754.4441076952, "stress_GPa": [[-0.2459, 0.125, -0.1066], [0.125, -0.142, 0.2674], [-0.1066, 0.2674, -1.1863]], "total_site_moment_bohr_magnetons": 2.89, "start_made_by": "relaxation in the learned potential PET-OMat", "start_angstrom": {"symbols": ["Au", "Au", "Au", "Au", "Au", "Au", "Au", "Au", "Au", "Au", "Au", "Au", "Au", "Au", "Au", "Au", "Au", "Au", "Au", "Au", "Au", "Au", "Au", "Au", "Au", "Au", "Au", "Au", "Au", "Au", "Au", "Au", "Au", "Au", "Au", "Au", "Au", "Au", "Au", "Au", "Au", "Au", "Au", "Au", "Au", "Au", "Au", "Au", "Au", "Au", "Au", "Au", "Au", "Au", "Au", "Au", "Au", "Au", "Au", "Au", "Au", "Au", "Au", "Au", "Au", "Au", "Au", "Au", "Au", "Au", "Au", "Au", "Au", "Au", "Au", "Au", "Au", "Au", "Au", "Au", "Au", "Au", "Au", "Au", "Au", "Au", "Au", "Au", "Au", "Au", "Au", "Au", "Au", "Au", "Au", "Au", "Au", "Au", "Au", "Au", "Tc"], "cell": [[8.748961, -2.91632, 0.0], [2.91632, 8.748961, 0.0], [1.749792, -0.583264, 21.268301]], "positions": [[10.615414, 2.039794, 17.064987], [4.713791, 2.257852, 17.112396], [4.776431, 5.097615, 17.32309], [7.600315, 2.111803, 17.300516], [10.605857, -0.843795, 17.279435], [11.985166, 3.644775, 19.208552], [6.222292, 3.614211, 19.314937], [9.152639, 0.708811, 19.255032], [3.340429, 0.703094, 19.289295], [3.294174, 3.636092, 19.254942], [0.085254, -0.149702, 0.043273], [10.59955, -0.723808, 21.30462], [10.576086, 2.204697, 21.281757], [2.99083, 2.77452, 0.061221], [2.98305, 5.707768, 0.034707], [1.565552, 1.317367, 2.131082], [10.224625, 1.360885, 2.097274], [10.276078, 4.217181, 2.09061], [4.457774, 4.278545, 2.009347], [7.390203, 1.37579, 2.104385], [2.980332, 2.903592, 4.059392], [3.047872, 5.734118, 4.061106], [5.809033, 2.7936, 4.069379], [8.839677, -0.156733, 4.121413], [8.779576, 2.874499, 4.401019], [1.89044, 2.470803, 14.585595], [10.769261, 3.369851, 14.646749], [3.971339, 4.342861, 14.821364], [6.612931, 3.379105, 15.008333], [8.768604, 1.467997, 14.883594], [4.741067, 2.176796, 13.205835], [4.197332, 6.477733, 12.695168], [9.296797, -1.031948, 12.279979], [8.743717, 3.142307, 12.590251], [11.054774, 1.355803, 12.529566], [9.657179, -3.156492, 10.456436], [9.011369, 1.082512, 10.500188], [2.755976, 2.260207, 10.566348], [10.851754, 3.339658, 10.515771], [4.457434, 4.545966, 10.660199], [8.759402, 3.053499, 8.563783], [2.40208, 4.223038, 8.495129], [4.725863, 2.520704, 8.55732], [4.114175, 6.466069, 8.452506], [9.28798, -1.009545, 8.537118], [10.762029, 3.417015, 6.468626], [4.404068, 4.432774, 6.216907], [6.767707, 2.691992, 6.567804], [9.089353, 1.015297, 6.541975], [2.616481, 2.122358, 6.597849], [4.876805, -0.86633, 17.262159], [10.603639, 5.078407, 16.916727], [7.719027, -0.769196, 17.20582], [1.847984, -0.80956, 17.288278], [7.670832, 5.018847, 17.203603], [6.201979, 0.683665, 19.300881], [9.117436, -2.230775, 19.254602], [6.246203, 6.5395, 19.316159], [9.168393, 3.593862, 19.150894], [9.179162, 6.454954, 19.224181], [5.931136, 2.756664, 0.040542], [7.705641, 5.083528, 21.304935], [4.763285, -0.742359, 21.317133], [8.832607, 5.673146, 0.034167], [5.921064, -0.152897, 0.028168], [7.403703, 4.226037, 2.113577], [4.406579, -1.566101, 2.099152], [4.431159, 1.291806, 2.09863], [7.385565, -1.555552, 2.01437], [4.487256, 7.212926, 2.114234], [8.843025, 5.807658, 4.031342], [5.950237, -0.094877, 4.077134], [11.665978, 5.699778, 4.098383], [5.947312, 5.670935, 4.117844], [2.955757, -0.006782, 4.423308], [8.723819, 5.27855, 14.671891], [3.516193, 0.420984, 15.303217], [7.710342, -1.372835, 14.552364], [9.667376, -3.294369, 14.715995], [6.035307, 6.351478, 15.129672], [10.58286, 5.359297, 12.520973], [7.102825, 0.755446, 12.675283], [6.561579, 4.951654, 12.695188], [2.767714, 0.212854, 12.571731], [5.072645, -1.132537, 13.361496], [6.639107, 2.793184, 10.706836], [6.249052, 6.872086, 10.667849], [8.473633, 5.09872, 10.569493], [4.990614, 0.454044, 10.763362], [7.16843, -1.33965, 10.55625], [3.013864, 0.132988, 8.653414], [5.289643, -1.622146, 8.492012], [10.506029, 5.411994, 8.486084], [6.960963, 0.684892, 8.559352], [6.401989, 4.816631, 8.572696], [4.945842, 0.47113, 6.519037], [7.301483, -1.421994, 6.213941], [3.893053, 8.585285, 6.599255], [6.176003, 6.866802, 6.530742], [8.372191, 5.013466, 6.535124], [6.162912, 0.694496, 15.32725]]}, "relaxed_by_dft_angstrom": {"symbols": ["Au", "Au", "Au", "Au", "Au", "Au", "Au", "Au", "Au", "Au", "Au", "Au", "Au", "Au", "Au", "Au", "Au", "Au", "Au", "Au", "Au", "Au", "Au", "Au", "Au", "Au", "Au", "Au", "Au", "Au", "Au", "Au", "Au", "Au", "Au", "Au", "Au", "Au", "Au", "Au", "Au", "Au", "Au", "Au", "Au", "Au", "Au", "Au", "Au", "Au", "Au", "Au", "Au", "Au", "Au", "Au", "Au", "Au", "Au", "Au", "Au", "Au", "Au", "Au", "Au", "Au", "Au", "Au", "Au", "Au", "Au", "Au", "Au", "Au", "Au", "Au", "Au", "Au", "Au", "Au", "Au", "Au", "Au", "Au", "Au", "Au", "Au", "Au", "Au", "Au", "Au", "Au", "Au", "Au", "Au", "Au", "Au", "Au", "Au", "Au", "Tc"], "cell": [[8.748961, -2.91632, 0.0], [2.91632, 8.748961, 0.0], [1.749792, -0.583264, 21.268301]], "positions": [[10.607059, 2.061423, 17.081738], [4.708626, 2.258743, 17.140211], [4.762642, 5.119054, 17.310612], [7.626385, 2.142704, 17.302626], [10.584093, -0.814135, 17.280649], [11.988862, 3.647327, 19.21786], [6.21228, 3.616701, 19.310496], [9.142602, 0.719544, 19.261816], [3.324612, 0.723036, 19.29324], [3.290596, 3.649343, 19.262677], [0.08909, -0.156977, 0.047608], [10.587816, -0.720231, 21.304789], [10.569318, 2.204384, 21.292371], [2.986434, 2.774074, 0.060904], [2.979988, 5.702421, 0.045997], [1.566561, 1.311261, 2.125042], [10.226799, 1.354816, 2.103207], [10.273124, 4.202241, 2.101184], [4.4661, 4.267006, 2.007768], [7.392775, 1.370427, 2.113701], [2.990223, 2.893415, 4.051572], [3.053354, 5.722833, 4.071857], [5.814058, 2.783117, 4.072362], [8.851004, -0.164848, 4.125414], [8.784637, 2.870506, 4.40922], [1.891368, 2.462234, 14.598834], [10.774053, 3.381475, 14.657306], [3.954457, 4.32052, 14.826394], [6.594324, 3.416963, 15.028488], [8.77069, 1.481451, 14.874431], [4.767636, 2.228978, 13.12291], [4.18281, 6.466858, 12.687407], [9.307283, -1.039327, 12.29573], [8.745514, 3.125946, 12.588934], [11.057841, 1.352566, 12.537804], [9.654786, -3.160035, 10.460685], [9.034863, 1.068831, 10.49854], [2.749982, 2.252872, 10.56655], [10.844102, 3.340495, 10.517516], [4.452216, 4.523062, 10.662922], [8.756384, 3.057221, 8.580969], [2.413631, 4.216445, 8.492493], [4.729552, 2.517153, 8.54347], [4.113246, 6.459412, 8.459884], [9.289369, -1.01423, 8.539795], [10.759288, 3.406113, 6.48532], [4.409221, 4.424043, 6.219844], [6.783422, 2.700471, 6.56673], [9.088445, 1.014022, 6.552113], [2.600239, 2.115468, 6.584089], [4.85213, -0.862755, 17.280324], [10.610688, 5.093507, 16.938079], [7.709912, -0.756579, 17.217651], [1.871644, -0.790653, 17.285532], [7.657657, 5.049255, 17.208143], [6.195929, 0.695576, 19.298055], [9.116063, -2.237186, 19.255995], [6.234019, 6.53736, 19.324313], [9.17118, 3.625285, 19.163547], [9.178736, 6.474691, 19.240653], [5.93402, 2.7585, 0.037701], [7.705418, 5.085623, 21.307987], [4.759118, -0.741485, 21.314035], [8.839657, 5.670189, 0.048819], [5.921816, -0.154882, 0.033257], [7.404728, 4.224751, 2.123196], [4.410287, -1.568301, 2.101138], [4.434172, 1.28489, 2.09145], [7.393165, -1.568966, 2.017913], [4.487312, 7.204321, 2.122424], [8.84198, 5.806652, 4.040073], [5.958911, -0.102277, 4.07219], [11.664198, 5.689816, 4.098546], [5.945231, 5.668447, 4.119391], [2.958306, -0.022217, 4.416504], [8.730048, 5.266303, 14.673395], [3.525901, 0.434475, 15.274362], [7.705934, -1.405019, 14.559568], [9.666807, -3.298922, 14.722803], [6.036411, 6.363675, 15.106736], [10.577509, 5.356074, 12.519495], [7.113158, 0.731806, 12.645523], [6.546978, 4.935502, 12.691218], [2.774658, 0.200201, 12.571552], [5.08089, -1.172426, 13.269058], [6.650926, 2.788264, 10.696222], [6.230303, 6.86361, 10.654269], [8.470354, 5.115709, 10.580656], [4.984244, 0.451925, 10.737706], [7.179691, -1.33904, 10.558169], [3.001797, 0.137927, 8.640606], [5.2858, -1.606767, 8.49525], [10.50361, 5.423006, 8.484133], [6.96798, 0.683815, 8.551494], [6.400939, 4.815907, 8.572998], [4.944145, 0.486924, 6.506319], [7.306659, -1.421257, 6.214354], [3.894637, 8.565508, 6.594881], [6.185497, 6.865878, 6.533138], [8.381016, 5.0224, 6.548334], [6.162414, 0.692435, 15.301657]]}}], "run_times": ["r²SCAN equation of state in the DFT code (1 atoms): 14 s on 16 vCPUs (Intel Xeon).", "vibrations with the learned potential PET-OMat (108 atoms): 68 s on 16 vCPUs (Intel Xeon).", "search for sites, and vibrations, with the learned potential PET-OMat, 4 runs (96 to 108 atoms): 103 to 191 s each on 16 vCPUs (AMD EPYC, Intel Xeon).", "r²SCAN relaxation, 3 runs (96 to 108 atoms): 155 to 301 s each on 16 vCPUs (AMD EPYC, Intel Xeon).", "r²SCAN relaxation, 12 runs (96 to 108 atoms): 173 to 2,989 s each on 60 vCPUs (AMD EPYC, Intel Xeon).", "search for the boundary's structure with the learned potential PET-OMat, 3 runs (96 to 100 atoms): 54 to 71 s each on 16 vCPUs (AMD EPYC, Intel Xeon)."]}